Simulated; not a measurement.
{"series": "Added H atoms in amorphous InGaZnO₄", "what_changes": "its density, by the room that its melt was given", "about": "These values are gathered from the members' own records, and the series may have further members that aren't given here. A pair of members is compared in the methods that have both. The methods disagree on it if two put it in opposite orders, each by more than any stated margin, and it's otherwise too close to tell if one is within that margin. Signs are counted likewise. A percentage is null where the mean size is within the margin. Agreement between methods doesn't show that they're right.", "quantities": [{"quantity": "the share of sites that aren't at charge +1 with the Fermi level at the conduction edge, before any hop, in %", "methods_and_checks": ["Plane-wave PAW DFT, in periodic amorphous cells of about 72 metal atoms that a learned potential quenched and r²SCAN relaxed. r²SCAN found the structures, and the hybrids are single points there. DD-PBE0 has 1/ε∞ of exact exchange, and HISS is a double range-separated hybrid. \"HSE06, relaxed\" is no single point, but has each structure converged again in HSE06. At each charge DFT relaxed starting structures about the site, and for a full shell that stayed there a learned potential proposed more. The lowest form at the site was taken, which needn't be the lowest in the cell. Where hops were searched, it then settled, step by step, into any lower minimum that it reaches with its electrons kept, either over less than 0.2 eV or, if that minimum is no hop away, by a way no higher than its lowest hop. Values are for the settled form unless they say otherwise. H was searched throughout one sphere, of radius 3.5 Å about an O, so its forms lie at different places. At +1 it's a hydroxyl. At −1 it was searched as H⁻ on metal, and separately as a hydroxyl beside two electrons that metals trap within 4.2 Å of the H, and a level takes the lower of those in each method unless it says otherwise. That second search mostly began by drawing two metals together as the O between them made way. It had no learned potential, hops or settling, so how fast its form arises is unknown, and charge 0 wasn't started from it. A formation energy has the Fermi level at the conduction edge, counts O from ½O₂ and H from ½H₂ at rest, and has Kumagai and Oba's correction for a charge's images. A level (q/q′) is the Fermi level at which those charges tie. Levels are counted from the same method's conduction edge in the perfect cell, with its atoms at rest, so a negative one is in the gap and a positive one in the band. A site that traps nothing in r²SCAN counts as a donor in the hybrids too, in which no search was made. From each method's conduction edge, 29 levels lay on average 0.57 eV higher in r²SCAN than in the RPA with G₀W₀'s edge, and 0.40 higher in HSE06 (19 and 14% of G₀W₀'s gap). DD-PBE0's and HISS's differed from the RPA's by 2 and 5% of it (root mean squares), though their gaps are 17% wider. In a larger sample r²SCAN's offset from the RPA was about 60% greater in Ga₂O₃ than in In-rich films, and HSE06's 35% (from seven and eight levels), so both probably understate a fall in levels with Ga. Shallow forms may ionise in a larger cell, and are commonest in films with little Ga. We found no measured thermodynamic level or formation energy of this defect in an amorphous film, so those and their trends with composition are unchecked. r²SCAN and HSE06 make H a shallow donor in crystalline ZnO, In₂O₃ and β-Ga₂O₃, as H or muonium is observed to be, while DD-PBE0 and HISS put its (+1/−1) level 0.3 eV under β-Ga₂O₃'s conduction edge. In dense amorphous InGaZnO₄ each method makes the lowest H⁺ stabler than the lowest H⁻ up to the conduction edge, in all eight cells, and in HSE06 no neutral atom was stable at any of 58 sites, as measured carriers and muons imply. A hydroxyl beside two trapped electrons, which was searched after that check, is stabler than the cell's lowest H⁺ at the edge in one of them in DD-PBE0 and HISS, and in none in r²SCAN or HSE06. With no bar set, H⁻'s filled level there (at the 50 or so sites where it stood out from the valence band) was on average 27% shallower in HSE06 than a measured state that grows with H but may be OH's, and 3 to 6% deeper in HISS and DD-PBE0. Five of hydrogen's harmonic wavenumbers in crystalline ZnO and In₂O₃ were 5.3% from measured ones in r²SCAN (root mean square, with the stretches' anharmonicity taken out), which just misses our bar of 5%. HSE06's gap of amorphous InGaZnO₄ is 21% under measured ones, and DD-PBE0's and HISS's are 8 to 9% over."], "members": [{"member": "5.84 g/cm³, cooled at 10 K/ps", "note": "Of 64 sites.", "r²SCAN": 0.0, "HSE06": 0.0, "DD-PBE0": 11.0, "HISS": 6.0}, {"member": "5.53 g/cm³, cooled at 10 K/ps", "note": "Of 32 sites.", "r²SCAN": 0.0, "HSE06": 3.0, "DD-PBE0": 44.0, "HISS": 9.0}, {"member": "5.24 g/cm³, cooled at 10 K/ps", "note": "Of 32 sites.", "r²SCAN": 0.0, "HSE06": 3.0, "DD-PBE0": 59.0, "HISS": 28.0}, {"member": "4.75 g/cm³, cooled at 10 K/ps", "note": "Of 32 sites.", "r²SCAN": 0.0, "HSE06": 12.0, "DD-PBE0": 91.0, "HISS": 28.0}], "agreement": {"margin": 12.0, "all methods": {"on_each_member's_sign": {"agree": 0, "disagree": 0, "too_close_to_tell": 4}, "on_each_pair's_order": {"agree": 0, "disagree": 0, "too_close_to_tell": 6}}, "HSE06 against r²SCAN": {"on_each_member's_sign": {"agree": 0, "disagree": 0, "too_close_to_tell": 4}, "on_each_pair's_order": {"agree": 0, "disagree": 0, "too_close_to_tell": 6}, "mean_difference": 4.5, "mean_absolute_difference_as_percent_of_the_mean_size": null, "mean_absolute_difference_in_changes_between_members_as_percent_of_their_mean_size": null}, "DD-PBE0 against r²SCAN": {"on_each_member's_sign": {"agree": 0, "disagree": 0, "too_close_to_tell": 4}, "on_each_pair's_order": {"agree": 0, "disagree": 0, "too_close_to_tell": 6}, "mean_difference": 51.2, "mean_absolute_difference_as_percent_of_the_mean_size": null, "mean_absolute_difference_in_changes_between_members_as_percent_of_their_mean_size": null}, "HISS against r²SCAN": {"on_each_member's_sign": {"agree": 0, "disagree": 0, "too_close_to_tell": 4}, "on_each_pair's_order": {"agree": 0, "disagree": 0, "too_close_to_tell": 6}, "mean_difference": 17.8, "mean_absolute_difference_as_percent_of_the_mean_size": null, "mean_absolute_difference_in_changes_between_members_as_percent_of_their_mean_size": null}}}, {"quantity": "the mean over sites of the level (+1/−1) from the conduction edge, in eV", "methods_and_checks": ["Plane-wave PAW DFT, in periodic amorphous cells of about 72 metal atoms that a learned potential quenched and r²SCAN relaxed. r²SCAN found the structures, and the hybrids are single points there. DD-PBE0 has 1/ε∞ of exact exchange, and HISS is a double range-separated hybrid. \"HSE06, relaxed\" is no single point, but has each structure converged again in HSE06. At each charge DFT relaxed starting structures about the site, and for a full shell that stayed there a learned potential proposed more. The lowest form at the site was taken, which needn't be the lowest in the cell. Where hops were searched, it then settled, step by step, into any lower minimum that it reaches with its electrons kept, either over less than 0.2 eV or, if that minimum is no hop away, by a way no higher than its lowest hop. Values are for the settled form unless they say otherwise. H was searched throughout one sphere, of radius 3.5 Å about an O, so its forms lie at different places. At +1 it's a hydroxyl. At −1 it was searched as H⁻ on metal, and separately as a hydroxyl beside two electrons that metals trap within 4.2 Å of the H, and a level takes the lower of those in each method unless it says otherwise. That second search mostly began by drawing two metals together as the O between them made way. It had no learned potential, hops or settling, so how fast its form arises is unknown, and charge 0 wasn't started from it. A formation energy has the Fermi level at the conduction edge, counts O from ½O₂ and H from ½H₂ at rest, and has Kumagai and Oba's correction for a charge's images. A level (q/q′) is the Fermi level at which those charges tie. Levels are counted from the same method's conduction edge in the perfect cell, with its atoms at rest, so a negative one is in the gap and a positive one in the band. A site that has no such form, as one that traps nothing, has no value. Two sites of a cell that give the same values, as where they lead to one form, count once. The methods share their sites, so they can agree on a difference that is only the sites' scatter, and the margin is only about one standard error of a difference. From each method's conduction edge, 29 levels lay on average 0.57 eV higher in r²SCAN than in the RPA with G₀W₀'s edge, and 0.40 higher in HSE06 (19 and 14% of G₀W₀'s gap). DD-PBE0's and HISS's differed from the RPA's by 2 and 5% of it (root mean squares), though their gaps are 17% wider. In a larger sample r²SCAN's offset from the RPA was about 60% greater in Ga₂O₃ than in In-rich films, and HSE06's 35% (from seven and eight levels), so both probably understate a fall in levels with Ga. Shallow forms may ionise in a larger cell, and are commonest in films with little Ga. We found no measured thermodynamic level or formation energy of this defect in an amorphous film, so those and their trends with composition are unchecked. r²SCAN and HSE06 make H a shallow donor in crystalline ZnO, In₂O₃ and β-Ga₂O₃, as H or muonium is observed to be, while DD-PBE0 and HISS put its (+1/−1) level 0.3 eV under β-Ga₂O₃'s conduction edge. In dense amorphous InGaZnO₄ each method makes the lowest H⁺ stabler than the lowest H⁻ up to the conduction edge, in all eight cells, and in HSE06 no neutral atom was stable at any of 58 sites, as measured carriers and muons imply. A hydroxyl beside two trapped electrons, which was searched after that check, is stabler than the cell's lowest H⁺ at the edge in one of them in DD-PBE0 and HISS, and in none in r²SCAN or HSE06. With no bar set, H⁻'s filled level there (at the 50 or so sites where it stood out from the valence band) was on average 27% shallower in HSE06 than a measured state that grows with H but may be OH's, and 3 to 6% deeper in HISS and DD-PBE0. Five of hydrogen's harmonic wavenumbers in crystalline ZnO and In₂O₃ were 5.3% from measured ones in r²SCAN (root mean square, with the stretches' anharmonicity taken out), which just misses our bar of 5%. HSE06's gap of amorphous InGaZnO₄ is 21% under measured ones, and DD-PBE0's and HISS's are 8 to 9% over."], "members": [{"member": "5.84 g/cm³, cooled at 10 K/ps", "note": "Over 62 of 64 sites, with a standard error of about 0.03. At 23 of those 62 sites it rests on a form that is shallow in r²SCAN, with a filled level over the conduction edge or within 0.3 eV of it, and half or more of such forms ionised in a larger cell.", "r²SCAN": 0.87, "HSE06": 0.68, "DD-PBE0": 0.29, "HISS": 0.39, "HSE06, relaxed": 0.64}, {"member": "5.53 g/cm³, cooled at 10 K/ps", "note": "Over 29 of 32 sites, with a standard error of about 0.03. At 11 of those 29 sites it rests on a form that is shallow in r²SCAN, with a filled level over the conduction edge or within 0.3 eV of it, and half or more of such forms ionised in a larger cell.", "r²SCAN": 0.66, "HSE06": 0.47, "DD-PBE0": 0.04, "HISS": 0.22, "HSE06, relaxed": 0.43}, {"member": "5.24 g/cm³, cooled at 10 K/ps", "note": "Over 29 of 32 sites, with a standard error of about 0.04. At 4 of those 29 sites it rests on a form that is shallow in r²SCAN, with a filled level over the conduction edge or within 0.3 eV of it, and half or more of such forms ionised in a larger cell.", "r²SCAN": 0.63, "HSE06": 0.43, "DD-PBE0": -0.05, "HISS": 0.17, "HSE06, relaxed": 0.39}, {"member": "4.75 g/cm³, cooled at 10 K/ps", "note": "Over 29 of 32 sites, with a standard error of about 0.04. At 11 of those 29 sites it rests on a form that is shallow in r²SCAN, with a filled level over the conduction edge or within 0.3 eV of it, and half or more of such forms ionised in a larger cell.", "r²SCAN": 0.5, "HSE06": 0.29, "DD-PBE0": -0.26, "HISS": 0.08, "HSE06, relaxed": 0.25}], "agreement": {"margin": 0.06, "all methods": {"on_each_member's_sign": {"agree": 1, "disagree": 1, "too_close_to_tell": 2}, "on_each_pair's_order": {"agree": 5, "disagree": 0, "too_close_to_tell": 1}}, "HSE06 against r²SCAN": {"on_each_member's_sign": {"agree": 4, "disagree": 0}, "on_each_pair's_order": {"agree": 5, "disagree": 0, "too_close_to_tell": 1}, "mean_difference": -0.198, "mean_absolute_difference_as_percent_of_the_mean_size": 29.7, "mean_absolute_difference_in_changes_between_members_as_percent_of_their_mean_size": 6.1}, "DD-PBE0 against r²SCAN": {"on_each_member's_sign": {"agree": 1, "disagree": 1, "too_close_to_tell": 2}, "on_each_pair's_order": {"agree": 5, "disagree": 0, "too_close_to_tell": 1}, "mean_difference": -0.66, "mean_absolute_difference_as_percent_of_the_mean_size": 99.2, "mean_absolute_difference_in_changes_between_members_as_percent_of_their_mean_size": 52.6}, "HISS against r²SCAN": {"on_each_member's_sign": {"agree": 4, "disagree": 0}, "on_each_pair's_order": {"agree": 5, "disagree": 0, "too_close_to_tell": 1}, "mean_difference": -0.45, "mean_absolute_difference_as_percent_of_the_mean_size": 67.7, "mean_absolute_difference_in_changes_between_members_as_percent_of_their_mean_size": 17.5}, "HSE06, relaxed against r²SCAN": {"on_each_member's_sign": {"agree": 4, "disagree": 0}, "on_each_pair's_order": {"agree": 5, "disagree": 0, "too_close_to_tell": 1}, "mean_difference": -0.237, "mean_absolute_difference_as_percent_of_the_mean_size": 35.7, "mean_absolute_difference_in_changes_between_members_as_percent_of_their_mean_size": 6.1}}}, {"quantity": "the mean over sites of the level (+1/−1) from the conduction edge once each charge has made the most downhill of its lowest few hops, if any, in eV", "methods_and_checks": ["Plane-wave PAW DFT, in periodic amorphous cells of about 72 metal atoms that a learned potential quenched and r²SCAN relaxed. r²SCAN found the structures, and the hybrids are single points there. DD-PBE0 has 1/ε∞ of exact exchange, and HISS is a double range-separated hybrid. \"HSE06, relaxed\" is no single point, but has each structure converged again in HSE06. At each charge DFT relaxed starting structures about the site, and for a full shell that stayed there a learned potential proposed more. The lowest form at the site was taken, which needn't be the lowest in the cell. Where hops were searched, it then settled, step by step, into any lower minimum that it reaches with its electrons kept, either over less than 0.2 eV or, if that minimum is no hop away, by a way no higher than its lowest hop. Values are for the settled form unless they say otherwise. H was searched throughout one sphere, of radius 3.5 Å about an O, so its forms lie at different places. At +1 it's a hydroxyl. At −1 it was searched as H⁻ on metal, and separately as a hydroxyl beside two electrons that metals trap within 4.2 Å of the H, and a level takes the lower of those in each method unless it says otherwise. That second search mostly began by drawing two metals together as the O between them made way. It had no learned potential, hops or settling, so how fast its form arises is unknown, and charge 0 wasn't started from it. A formation energy has the Fermi level at the conduction edge, counts O from ½O₂ and H from ½H₂ at rest, and has Kumagai and Oba's correction for a charge's images. A level (q/q′) is the Fermi level at which those charges tie. Levels are counted from the same method's conduction edge in the perfect cell, with its atoms at rest, so a negative one is in the gap and a positive one in the band. A site that has no such form, as one that traps nothing, has no value. Two sites of a cell that give the same values, as where they lead to one form, count once. The methods share their sites, so they can agree on a difference that is only the sites' scatter, and the margin is only about one standard error of a difference. From each method's conduction edge, 29 levels lay on average 0.57 eV higher in r²SCAN than in the RPA with G₀W₀'s edge, and 0.40 higher in HSE06 (19 and 14% of G₀W₀'s gap). DD-PBE0's and HISS's differed from the RPA's by 2 and 5% of it (root mean squares), though their gaps are 17% wider. In a larger sample r²SCAN's offset from the RPA was about 60% greater in Ga₂O₃ than in In-rich films, and HSE06's 35% (from seven and eight levels), so both probably understate a fall in levels with Ga. Shallow forms may ionise in a larger cell, and are commonest in films with little Ga. We found no measured thermodynamic level or formation energy of this defect in an amorphous film, so those and their trends with composition are unchecked. r²SCAN and HSE06 make H a shallow donor in crystalline ZnO, In₂O₃ and β-Ga₂O₃, as H or muonium is observed to be, while DD-PBE0 and HISS put its (+1/−1) level 0.3 eV under β-Ga₂O₃'s conduction edge. In dense amorphous InGaZnO₄ each method makes the lowest H⁺ stabler than the lowest H⁻ up to the conduction edge, in all eight cells, and in HSE06 no neutral atom was stable at any of 58 sites, as measured carriers and muons imply. A hydroxyl beside two trapped electrons, which was searched after that check, is stabler than the cell's lowest H⁺ at the edge in one of them in DD-PBE0 and HISS, and in none in r²SCAN or HSE06. With no bar set, H⁻'s filled level there (at the 50 or so sites where it stood out from the valence band) was on average 27% shallower in HSE06 than a measured state that grows with H but may be OH's, and 3 to 6% deeper in HISS and DD-PBE0. Five of hydrogen's harmonic wavenumbers in crystalline ZnO and In₂O₃ were 5.3% from measured ones in r²SCAN (root mean square, with the stretches' anharmonicity taken out), which just misses our bar of 5%. HSE06's gap of amorphous InGaZnO₄ is 21% under measured ones, and DD-PBE0's and HISS's are 8 to 9% over."], "members": [{"member": "5.84 g/cm³, cooled at 10 K/ps", "note": "Over 62 of 64 sites, with a standard error of about 0.03. At 23 of those 62 sites it rests on a form that is shallow in r²SCAN, with a filled level over the conduction edge or within 0.3 eV of it, and half or more of such forms ionised in a larger cell.", "r²SCAN": 0.88, "HSE06": 0.7, "DD-PBE0": 0.31, "HISS": 0.4, "HSE06, relaxed": 0.66}, {"member": "5.53 g/cm³, cooled at 10 K/ps", "note": "Over 28 of 32 sites, with a standard error of about 0.03. At 11 of those 28 sites it rests on a form that is shallow in r²SCAN, with a filled level over the conduction edge or within 0.3 eV of it, and half or more of such forms ionised in a larger cell.", "r²SCAN": 0.68, "HSE06": 0.49, "DD-PBE0": 0.05, "HISS": 0.24, "HSE06, relaxed": 0.45}, {"member": "5.24 g/cm³, cooled at 10 K/ps", "note": "Over 30 of 32 sites, with a standard error of about 0.04. At 4 of those 30 sites it rests on a form that is shallow in r²SCAN, with a filled level over the conduction edge or within 0.3 eV of it, and half or more of such forms ionised in a larger cell.", "r²SCAN": 0.64, "HSE06": 0.43, "DD-PBE0": -0.06, "HISS": 0.16, "HSE06, relaxed": 0.39}, {"member": "4.75 g/cm³, cooled at 10 K/ps", "note": "Over 29 of 32 sites, with a standard error of about 0.04. At 11 of those 29 sites it rests on a form that is shallow in r²SCAN, with a filled level over the conduction edge or within 0.3 eV of it, and half or more of such forms ionised in a larger cell.", "r²SCAN": 0.5, "HSE06": 0.29, "DD-PBE0": -0.27, "HISS": 0.07, "HSE06, relaxed": 0.25}], "agreement": {"margin": 0.06, "all methods": {"on_each_member's_sign": {"agree": 1, "disagree": 1, "too_close_to_tell": 2}, "on_each_pair's_order": {"agree": 5, "disagree": 0, "too_close_to_tell": 1}}, "HSE06 against r²SCAN": {"on_each_member's_sign": {"agree": 4, "disagree": 0}, "on_each_pair's_order": {"agree": 5, "disagree": 0, "too_close_to_tell": 1}, "mean_difference": -0.198, "mean_absolute_difference_as_percent_of_the_mean_size": 29.3, "mean_absolute_difference_in_changes_between_members_as_percent_of_their_mean_size": 9.3}, "DD-PBE0 against r²SCAN": {"on_each_member's_sign": {"agree": 1, "disagree": 1, "too_close_to_tell": 2}, "on_each_pair's_order": {"agree": 5, "disagree": 0, "too_close_to_tell": 1}, "mean_difference": -0.667, "mean_absolute_difference_as_percent_of_the_mean_size": 98.9, "mean_absolute_difference_in_changes_between_members_as_percent_of_their_mean_size": 56.8}, "HISS against r²SCAN": {"on_each_member's_sign": {"agree": 4, "disagree": 0}, "on_each_pair's_order": {"agree": 5, "disagree": 0, "too_close_to_tell": 1}, "mean_difference": -0.458, "mean_absolute_difference_as_percent_of_the_mean_size": 67.8, "mean_absolute_difference_in_changes_between_members_as_percent_of_their_mean_size": 16.1}, "HSE06, relaxed against r²SCAN": {"on_each_member's_sign": {"agree": 4, "disagree": 0}, "on_each_pair's_order": {"agree": 5, "disagree": 0, "too_close_to_tell": 1}, "mean_difference": -0.237, "mean_absolute_difference_as_percent_of_the_mean_size": 35.2, "mean_absolute_difference_in_changes_between_members_as_percent_of_their_mean_size": 9.3}}}, {"quantity": "the mean over sites of the formation energy at charge +1, in eV", "methods_and_checks": ["Plane-wave PAW DFT, in periodic amorphous cells of about 72 metal atoms that a learned potential quenched and r²SCAN relaxed. r²SCAN found the structures, and the hybrids are single points there. DD-PBE0 has 1/ε∞ of exact exchange, and HISS is a double range-separated hybrid. \"HSE06, relaxed\" is no single point, but has each structure converged again in HSE06. At each charge DFT relaxed starting structures about the site, and for a full shell that stayed there a learned potential proposed more. The lowest form at the site was taken, which needn't be the lowest in the cell. Where hops were searched, it then settled, step by step, into any lower minimum that it reaches with its electrons kept, either over less than 0.2 eV or, if that minimum is no hop away, by a way no higher than its lowest hop. Values are for the settled form unless they say otherwise. H was searched throughout one sphere, of radius 3.5 Å about an O, so its forms lie at different places. At +1 it's a hydroxyl. At −1 it was searched as H⁻ on metal, and separately as a hydroxyl beside two electrons that metals trap within 4.2 Å of the H, and a level takes the lower of those in each method unless it says otherwise. That second search mostly began by drawing two metals together as the O between them made way. It had no learned potential, hops or settling, so how fast its form arises is unknown, and charge 0 wasn't started from it. A formation energy has the Fermi level at the conduction edge, counts O from ½O₂ and H from ½H₂ at rest, and has Kumagai and Oba's correction for a charge's images. A level (q/q′) is the Fermi level at which those charges tie. Levels are counted from the same method's conduction edge in the perfect cell, with its atoms at rest, so a negative one is in the gap and a positive one in the band. A site that has no such form, as one that traps nothing, has no value. Two sites of a cell that give the same values, as where they lead to one form, count once. The methods share their sites, so they can agree on a difference that is only the sites' scatter, and the margin is only about one standard error of a difference. From each method's conduction edge, 29 levels lay on average 0.57 eV higher in r²SCAN than in the RPA with G₀W₀'s edge, and 0.40 higher in HSE06 (19 and 14% of G₀W₀'s gap). DD-PBE0's and HISS's differed from the RPA's by 2 and 5% of it (root mean squares), though their gaps are 17% wider. In a larger sample r²SCAN's offset from the RPA was about 60% greater in Ga₂O₃ than in In-rich films, and HSE06's 35% (from seven and eight levels), so both probably understate a fall in levels with Ga. Shallow forms may ionise in a larger cell, and are commonest in films with little Ga. We found no measured thermodynamic level or formation energy of this defect in an amorphous film, so those and their trends with composition are unchecked. r²SCAN and HSE06 make H a shallow donor in crystalline ZnO, In₂O₃ and β-Ga₂O₃, as H or muonium is observed to be, while DD-PBE0 and HISS put its (+1/−1) level 0.3 eV under β-Ga₂O₃'s conduction edge. In dense amorphous InGaZnO₄ each method makes the lowest H⁺ stabler than the lowest H⁻ up to the conduction edge, in all eight cells, and in HSE06 no neutral atom was stable at any of 58 sites, as measured carriers and muons imply. A hydroxyl beside two trapped electrons, which was searched after that check, is stabler than the cell's lowest H⁺ at the edge in one of them in DD-PBE0 and HISS, and in none in r²SCAN or HSE06. With no bar set, H⁻'s filled level there (at the 50 or so sites where it stood out from the valence band) was on average 27% shallower in HSE06 than a measured state that grows with H but may be OH's, and 3 to 6% deeper in HISS and DD-PBE0. Five of hydrogen's harmonic wavenumbers in crystalline ZnO and In₂O₃ were 5.3% from measured ones in r²SCAN (root mean square, with the stretches' anharmonicity taken out), which just misses our bar of 5%. HSE06's gap of amorphous InGaZnO₄ is 21% under measured ones, and DD-PBE0's and HISS's are 8 to 9% over."], "members": [{"member": "5.84 g/cm³, cooled at 10 K/ps", "note": "Over 60 of 64 sites, with a standard error of about 0.03.", "r²SCAN": -0.93, "HSE06": -0.75, "DD-PBE0": -0.36, "HISS": -0.43, "HSE06, relaxed": -0.71}, {"member": "5.53 g/cm³, cooled at 10 K/ps", "note": "Over 31 of 32 sites, with a standard error of about 0.05.", "r²SCAN": -0.82, "HSE06": -0.62, "DD-PBE0": -0.17, "HISS": -0.3, "HSE06, relaxed": -0.58}, {"member": "5.24 g/cm³, cooled at 10 K/ps", "note": "Over 31 of 32 sites, with a standard error of about 0.04.", "r²SCAN": -0.87, "HSE06": -0.68, "DD-PBE0": -0.17, "HISS": -0.35, "HSE06, relaxed": -0.64}, {"member": "4.75 g/cm³, cooled at 10 K/ps", "note": "Over 31 of 32 sites, with a standard error of about 0.05.", "r²SCAN": -0.71, "HSE06": -0.52, "DD-PBE0": 0.08, "HISS": -0.23, "HSE06, relaxed": -0.49}], "agreement": {"margin": 0.08, "all methods": {"on_each_member's_sign": {"agree": 3, "disagree": 0, "too_close_to_tell": 1}, "on_each_pair's_order": {"agree": 3, "disagree": 0, "too_close_to_tell": 3}}, "HSE06 against r²SCAN": {"on_each_member's_sign": {"agree": 4, "disagree": 0}, "on_each_pair's_order": {"agree": 4, "disagree": 0, "too_close_to_tell": 2}, "mean_difference": 0.19, "mean_absolute_difference_as_percent_of_the_mean_size": 22.8, "mean_absolute_difference_in_changes_between_members_as_percent_of_their_mean_size": 8.5}, "DD-PBE0 against r²SCAN": {"on_each_member's_sign": {"agree": 3, "disagree": 0, "too_close_to_tell": 1}, "on_each_pair's_order": {"agree": 4, "disagree": 0, "too_close_to_tell": 2}, "mean_difference": 0.677, "mean_absolute_difference_as_percent_of_the_mean_size": 81.4, "mean_absolute_difference_in_changes_between_members_as_percent_of_their_mean_size": 100.0}, "HISS against r²SCAN": {"on_each_member's_sign": {"agree": 4, "disagree": 0}, "on_each_pair's_order": {"agree": 3, "disagree": 0, "too_close_to_tell": 3}, "mean_difference": 0.505, "mean_absolute_difference_as_percent_of_the_mean_size": 60.7, "mean_absolute_difference_in_changes_between_members_as_percent_of_their_mean_size": 19.7}, "HSE06, relaxed against r²SCAN": {"on_each_member's_sign": {"agree": 4, "disagree": 0}, "on_each_pair's_order": {"agree": 4, "disagree": 0, "too_close_to_tell": 2}, "mean_difference": 0.228, "mean_absolute_difference_as_percent_of_the_mean_size": 27.3, "mean_absolute_difference_in_changes_between_members_as_percent_of_their_mean_size": 9.9}}}, {"quantity": "the mean over sites of the formation energy at charge −1, in eV", "methods_and_checks": ["Plane-wave PAW DFT, in periodic amorphous cells of about 72 metal atoms that a learned potential quenched and r²SCAN relaxed. r²SCAN found the structures, and the hybrids are single points there. DD-PBE0 has 1/ε∞ of exact exchange, and HISS is a double range-separated hybrid. \"HSE06, relaxed\" is no single point, but has each structure converged again in HSE06. At each charge DFT relaxed starting structures about the site, and for a full shell that stayed there a learned potential proposed more. The lowest form at the site was taken, which needn't be the lowest in the cell. Where hops were searched, it then settled, step by step, into any lower minimum that it reaches with its electrons kept, either over less than 0.2 eV or, if that minimum is no hop away, by a way no higher than its lowest hop. Values are for the settled form unless they say otherwise. H was searched throughout one sphere, of radius 3.5 Å about an O, so its forms lie at different places. At +1 it's a hydroxyl. At −1 it was searched as H⁻ on metal, and separately as a hydroxyl beside two electrons that metals trap within 4.2 Å of the H, and a level takes the lower of those in each method unless it says otherwise. That second search mostly began by drawing two metals together as the O between them made way. It had no learned potential, hops or settling, so how fast its form arises is unknown, and charge 0 wasn't started from it. A formation energy has the Fermi level at the conduction edge, counts O from ½O₂ and H from ½H₂ at rest, and has Kumagai and Oba's correction for a charge's images. A level (q/q′) is the Fermi level at which those charges tie. Levels are counted from the same method's conduction edge in the perfect cell, with its atoms at rest, so a negative one is in the gap and a positive one in the band. A site that has no such form, as one that traps nothing, has no value. Two sites of a cell that give the same values, as where they lead to one form, count once. The methods share their sites, so they can agree on a difference that is only the sites' scatter, and the margin is only about one standard error of a difference. From each method's conduction edge, 29 levels lay on average 0.57 eV higher in r²SCAN than in the RPA with G₀W₀'s edge, and 0.40 higher in HSE06 (19 and 14% of G₀W₀'s gap). DD-PBE0's and HISS's differed from the RPA's by 2 and 5% of it (root mean squares), though their gaps are 17% wider. In a larger sample r²SCAN's offset from the RPA was about 60% greater in Ga₂O₃ than in In-rich films, and HSE06's 35% (from seven and eight levels), so both probably understate a fall in levels with Ga. Shallow forms may ionise in a larger cell, and are commonest in films with little Ga. We found no measured thermodynamic level or formation energy of this defect in an amorphous film, so those and their trends with composition are unchecked. r²SCAN and HSE06 make H a shallow donor in crystalline ZnO, In₂O₃ and β-Ga₂O₃, as H or muonium is observed to be, while DD-PBE0 and HISS put its (+1/−1) level 0.3 eV under β-Ga₂O₃'s conduction edge. In dense amorphous InGaZnO₄ each method makes the lowest H⁺ stabler than the lowest H⁻ up to the conduction edge, in all eight cells, and in HSE06 no neutral atom was stable at any of 58 sites, as measured carriers and muons imply. A hydroxyl beside two trapped electrons, which was searched after that check, is stabler than the cell's lowest H⁺ at the edge in one of them in DD-PBE0 and HISS, and in none in r²SCAN or HSE06. With no bar set, H⁻'s filled level there (at the 50 or so sites where it stood out from the valence band) was on average 27% shallower in HSE06 than a measured state that grows with H but may be OH's, and 3 to 6% deeper in HISS and DD-PBE0. Five of hydrogen's harmonic wavenumbers in crystalline ZnO and In₂O₃ were 5.3% from measured ones in r²SCAN (root mean square, with the stretches' anharmonicity taken out), which just misses our bar of 5%. HSE06's gap of amorphous InGaZnO₄ is 21% under measured ones, and DD-PBE0's and HISS's are 8 to 9% over."], "members": [{"member": "5.84 g/cm³, cooled at 10 K/ps", "note": "Over 61 of 64 sites, with a standard error of about 0.05. At 23 of those 61 sites it rests on a form that is shallow in r²SCAN, with a filled level over the conduction edge or within 0.3 eV of it, and half or more of such forms ionised in a larger cell.", "r²SCAN": 0.82, "HSE06": 0.62, "DD-PBE0": 0.23, "HISS": 0.36, "HSE06, relaxed": 0.58}, {"member": "5.53 g/cm³, cooled at 10 K/ps", "note": "Over 30 of 32 sites, with a standard error of about 0.06. At 11 of those 30 sites it rests on a form that is shallow in r²SCAN, with a filled level over the conduction edge or within 0.3 eV of it, and half or more of such forms ionised in a larger cell.", "r²SCAN": 0.47, "HSE06": 0.28, "DD-PBE0": -0.14, "HISS": 0.1, "HSE06, relaxed": 0.24}, {"member": "5.24 g/cm³, cooled at 10 K/ps", "note": "Over 30 of 32 sites, with a standard error of about 0.07. At 4 of those 30 sites it rests on a form that is shallow in r²SCAN, with a filled level over the conduction edge or within 0.3 eV of it, and half or more of such forms ionised in a larger cell.", "r²SCAN": 0.39, "HSE06": 0.18, "DD-PBE0": -0.29, "HISS": -0.02, "HSE06, relaxed": 0.14}, {"member": "4.75 g/cm³, cooled at 10 K/ps", "note": "Over 30 of 32 sites, with a standard error of about 0.07. At 11 of those 30 sites it rests on a form that is shallow in r²SCAN, with a filled level over the conduction edge or within 0.3 eV of it, and half or more of such forms ionised in a larger cell.", "r²SCAN": 0.29, "HSE06": 0.05, "DD-PBE0": -0.45, "HISS": -0.07, "HSE06, relaxed": 0.01}], "agreement": {"margin": 0.1, "all methods": {"on_each_member's_sign": {"agree": 1, "disagree": 3}, "on_each_pair's_order": {"agree": 4, "disagree": 0, "too_close_to_tell": 2}}, "HSE06 against r²SCAN": {"on_each_member's_sign": {"agree": 3, "disagree": 0, "too_close_to_tell": 1}, "on_each_pair's_order": {"agree": 4, "disagree": 0, "too_close_to_tell": 2}, "mean_difference": -0.21, "mean_absolute_difference_as_percent_of_the_mean_size": 42.6, "mean_absolute_difference_in_changes_between_members_as_percent_of_their_mean_size": 9.6}, "DD-PBE0 against r²SCAN": {"on_each_member's_sign": {"agree": 1, "disagree": 3}, "on_each_pair's_order": {"agree": 4, "disagree": 0, "too_close_to_tell": 2}, "mean_difference": -0.655, "mean_absolute_difference_as_percent_of_the_mean_size": 133.0, "mean_absolute_difference_in_changes_between_members_as_percent_of_their_mean_size": 31.1}, "HISS against r²SCAN": {"on_each_member's_sign": {"agree": 1, "disagree": 0, "too_close_to_tell": 3}, "on_each_pair's_order": {"agree": 4, "disagree": 0, "too_close_to_tell": 2}, "mean_difference": -0.4, "mean_absolute_difference_as_percent_of_the_mean_size": 81.2, "mean_absolute_difference_in_changes_between_members_as_percent_of_their_mean_size": 20.4}, "HSE06, relaxed against r²SCAN": {"on_each_member's_sign": {"agree": 3, "disagree": 0, "too_close_to_tell": 1}, "on_each_pair's_order": {"agree": 4, "disagree": 0, "too_close_to_tell": 2}, "mean_difference": -0.25, "mean_absolute_difference_as_percent_of_the_mean_size": 50.8, "mean_absolute_difference_in_changes_between_members_as_percent_of_their_mean_size": 9.6}}}, {"quantity": "the mean over sites of the highest filled Kohn–Sham level with over 8% on H, where that is near or over the valence edge, at charge −1, from the conduction edge, in eV", "methods_and_checks": ["Plane-wave PAW DFT, in periodic amorphous cells of about 72 metal atoms that a learned potential quenched and r²SCAN relaxed. r²SCAN found the structures, and the hybrids are single points there. DD-PBE0 has 1/ε∞ of exact exchange, and HISS is a double range-separated hybrid. \"HSE06, relaxed\" is no single point, but has each structure converged again in HSE06. At each charge DFT relaxed starting structures about the site, and for a full shell that stayed there a learned potential proposed more. The lowest form at the site was taken, which needn't be the lowest in the cell. Where hops were searched, it then settled, step by step, into any lower minimum that it reaches with its electrons kept, either over less than 0.2 eV or, if that minimum is no hop away, by a way no higher than its lowest hop. Values are for the settled form unless they say otherwise. H was searched throughout one sphere, of radius 3.5 Å about an O, so its forms lie at different places. At +1 it's a hydroxyl. At −1 it was searched as H⁻ on metal, and separately as a hydroxyl beside two electrons that metals trap within 4.2 Å of the H, and a level takes the lower of those in each method unless it says otherwise. That second search mostly began by drawing two metals together as the O between them made way. It had no learned potential, hops or settling, so how fast its form arises is unknown, and charge 0 wasn't started from it. A formation energy has the Fermi level at the conduction edge, counts O from ½O₂ and H from ½H₂ at rest, and has Kumagai and Oba's correction for a charge's images. A level (q/q′) is the Fermi level at which those charges tie. Levels are counted from the same method's conduction edge in the perfect cell, with its atoms at rest, so a negative one is in the gap and a positive one in the band. A site that has no such form, as one that traps nothing, has no value. Two sites of a cell that give the same values, as where they lead to one form, count once. The methods share their sites, so they can agree on a difference that is only the sites' scatter, and the margin is only about one standard error of a difference. From each method's conduction edge, 29 levels lay on average 0.57 eV higher in r²SCAN than in the RPA with G₀W₀'s edge, and 0.40 higher in HSE06 (19 and 14% of G₀W₀'s gap). DD-PBE0's and HISS's differed from the RPA's by 2 and 5% of it (root mean squares), though their gaps are 17% wider. In a larger sample r²SCAN's offset from the RPA was about 60% greater in Ga₂O₃ than in In-rich films, and HSE06's 35% (from seven and eight levels), so both probably understate a fall in levels with Ga. Shallow forms may ionise in a larger cell, and are commonest in films with little Ga. We found no measured thermodynamic level or formation energy of this defect in an amorphous film, so those and their trends with composition are unchecked. r²SCAN and HSE06 make H a shallow donor in crystalline ZnO, In₂O₃ and β-Ga₂O₃, as H or muonium is observed to be, while DD-PBE0 and HISS put its (+1/−1) level 0.3 eV under β-Ga₂O₃'s conduction edge. In dense amorphous InGaZnO₄ each method makes the lowest H⁺ stabler than the lowest H⁻ up to the conduction edge, in all eight cells, and in HSE06 no neutral atom was stable at any of 58 sites, as measured carriers and muons imply. A hydroxyl beside two trapped electrons, which was searched after that check, is stabler than the cell's lowest H⁺ at the edge in one of them in DD-PBE0 and HISS, and in none in r²SCAN or HSE06. With no bar set, H⁻'s filled level there (at the 50 or so sites where it stood out from the valence band) was on average 27% shallower in HSE06 than a measured state that grows with H but may be OH's, and 3 to 6% deeper in HISS and DD-PBE0. Five of hydrogen's harmonic wavenumbers in crystalline ZnO and In₂O₃ were 5.3% from measured ones in r²SCAN (root mean square, with the stretches' anharmonicity taken out), which just misses our bar of 5%. HSE06's gap of amorphous InGaZnO₄ is 21% under measured ones, and DD-PBE0's and HISS's are 8 to 9% over."], "members": [{"member": "5.84 g/cm³, cooled at 10 K/ps", "note": "Over 50 of 64 sites, with a standard error of about 0.03. It leaves out any site whose level is buried in the valence band in one of these methods, and so may be too shallow.", "HSE06": -2.05, "DD-PBE0": -2.98, "HISS": -2.87, "HSE06, relaxed": -2.1}, {"member": "5.53 g/cm³, cooled at 10 K/ps", "note": "Over 24 of 32 sites, with a standard error of about 0.04. It leaves out any site whose level is buried in the valence band in one of these methods, and so may be too shallow.", "r²SCAN": -1.11, "HSE06": -2.06, "DD-PBE0": -3.13, "HISS": -2.85, "HSE06, relaxed": -2.11}, {"member": "5.24 g/cm³, cooled at 10 K/ps", "note": "Over 26 of 32 sites, with a standard error of about 0.05. It leaves out any site whose level is buried in the valence band in one of these methods, and so may be too shallow.", "HSE06": -2.08, "DD-PBE0": -3.28, "HISS": -2.87, "HSE06, relaxed": -2.13}, {"member": "4.75 g/cm³, cooled at 10 K/ps", "note": "Over 16 of 32 sites, with a standard error of about 0.03. It leaves out any site whose level is buried in the valence band in one of these methods, and so may be too shallow.", "r²SCAN": -1.18, "HSE06": -2.14, "DD-PBE0": -3.62, "HISS": -2.92, "HSE06, relaxed": -2.16}], "agreement": {"margin": 0.06, "all methods": {"on_each_member's_sign": {"agree": 4, "disagree": 0}, "on_each_pair's_order": {"agree": 0, "disagree": 0, "too_close_to_tell": 6}}, "DD-PBE0 against HSE06": {"on_each_member's_sign": {"agree": 4, "disagree": 0}, "on_each_pair's_order": {"agree": 2, "disagree": 0, "too_close_to_tell": 4}, "mean_difference": -1.17, "mean_absolute_difference_as_percent_of_the_mean_size": 56.2, "mean_absolute_difference_in_changes_between_members_as_percent_of_their_mean_size": null}, "HISS against HSE06": {"on_each_member's_sign": {"agree": 4, "disagree": 0}, "on_each_pair's_order": {"agree": 1, "disagree": 0, "too_close_to_tell": 5}, "mean_difference": -0.795, "mean_absolute_difference_as_percent_of_the_mean_size": 38.2, "mean_absolute_difference_in_changes_between_members_as_percent_of_their_mean_size": null}, "HSE06, relaxed against HSE06": {"on_each_member's_sign": {"agree": 4, "disagree": 0}, "on_each_pair's_order": {"agree": 0, "disagree": 0, "too_close_to_tell": 6}, "mean_difference": -0.0425, "mean_absolute_difference_as_percent_of_the_mean_size": 2.0, "mean_absolute_difference_in_changes_between_members_as_percent_of_their_mean_size": null}, "r²SCAN against HSE06": {"on_each_member's_sign": {"agree": 2, "disagree": 0}, "on_each_pair's_order": {"agree": 1, "disagree": 0}, "mean_difference": 0.955, "mean_absolute_difference_as_percent_of_the_mean_size": 45.5, "mean_absolute_difference_in_changes_between_members_as_percent_of_their_mean_size": 12.5}}}, {"quantity": "the mean over sites of the trapped electrons' Kohn–Sham level, where it's the highest filled one, at charge −1, from the conduction edge, in eV", "methods_and_checks": ["Plane-wave PAW DFT, in periodic amorphous cells of about 72 metal atoms that a learned potential quenched and r²SCAN relaxed. r²SCAN found the structures, and the hybrids are single points there. DD-PBE0 has 1/ε∞ of exact exchange, and HISS is a double range-separated hybrid. \"HSE06, relaxed\" is no single point, but has each structure converged again in HSE06. At each charge DFT relaxed starting structures about the site, and for a full shell that stayed there a learned potential proposed more. The lowest form at the site was taken, which needn't be the lowest in the cell. Where hops were searched, it then settled, step by step, into any lower minimum that it reaches with its electrons kept, either over less than 0.2 eV or, if that minimum is no hop away, by a way no higher than its lowest hop. Values are for the settled form unless they say otherwise. H was searched throughout one sphere, of radius 3.5 Å about an O, so its forms lie at different places. At +1 it's a hydroxyl. At −1 it was searched as H⁻ on metal, and separately as a hydroxyl beside two electrons that metals trap within 4.2 Å of the H, and a level takes the lower of those in each method unless it says otherwise. That second search mostly began by drawing two metals together as the O between them made way. It had no learned potential, hops or settling, so how fast its form arises is unknown, and charge 0 wasn't started from it. A formation energy has the Fermi level at the conduction edge, counts O from ½O₂ and H from ½H₂ at rest, and has Kumagai and Oba's correction for a charge's images. A level (q/q′) is the Fermi level at which those charges tie. Levels are counted from the same method's conduction edge in the perfect cell, with its atoms at rest, so a negative one is in the gap and a positive one in the band. A site that has no such form, as one that traps nothing, has no value. Two sites of a cell that give the same values, as where they lead to one form, count once. The methods share their sites, so they can agree on a difference that is only the sites' scatter, and the margin is only about one standard error of a difference. From each method's conduction edge, 29 levels lay on average 0.57 eV higher in r²SCAN than in the RPA with G₀W₀'s edge, and 0.40 higher in HSE06 (19 and 14% of G₀W₀'s gap). DD-PBE0's and HISS's differed from the RPA's by 2 and 5% of it (root mean squares), though their gaps are 17% wider. In a larger sample r²SCAN's offset from the RPA was about 60% greater in Ga₂O₃ than in In-rich films, and HSE06's 35% (from seven and eight levels), so both probably understate a fall in levels with Ga. Shallow forms may ionise in a larger cell, and are commonest in films with little Ga. We found no measured thermodynamic level or formation energy of this defect in an amorphous film, so those and their trends with composition are unchecked. r²SCAN and HSE06 make H a shallow donor in crystalline ZnO, In₂O₃ and β-Ga₂O₃, as H or muonium is observed to be, while DD-PBE0 and HISS put its (+1/−1) level 0.3 eV under β-Ga₂O₃'s conduction edge. In dense amorphous InGaZnO₄ each method makes the lowest H⁺ stabler than the lowest H⁻ up to the conduction edge, in all eight cells, and in HSE06 no neutral atom was stable at any of 58 sites, as measured carriers and muons imply. A hydroxyl beside two trapped electrons, which was searched after that check, is stabler than the cell's lowest H⁺ at the edge in one of them in DD-PBE0 and HISS, and in none in r²SCAN or HSE06. With no bar set, H⁻'s filled level there (at the 50 or so sites where it stood out from the valence band) was on average 27% shallower in HSE06 than a measured state that grows with H but may be OH's, and 3 to 6% deeper in HISS and DD-PBE0. Five of hydrogen's harmonic wavenumbers in crystalline ZnO and In₂O₃ were 5.3% from measured ones in r²SCAN (root mean square, with the stretches' anharmonicity taken out), which just misses our bar of 5%. HSE06's gap of amorphous InGaZnO₄ is 21% under measured ones, and DD-PBE0's and HISS's are 8 to 9% over."], "members": [{"member": "5.84 g/cm³, cooled at 10 K/ps", "note": "Over 59 of 64 sites, with a standard error of about 0.06. It leaves out any site whose level is buried in the valence band in one of these methods, and so may be too shallow. At 25 of those 59 sites it rests on a form that is shallow in r²SCAN, with a filled level over the conduction edge or within 0.3 eV of it, and half or more of such forms ionised in a larger cell.", "r²SCAN": -0.37, "HSE06": -0.94, "DD-PBE0": -1.77, "HISS": -1.42, "HSE06, relaxed": -1.06}, {"member": "5.53 g/cm³, cooled at 10 K/ps", "note": "Over 29 of 32 sites, with a standard error of about 0.08. It leaves out any site whose level is buried in the valence band in one of these methods, and so may be too shallow. At 12 of those 29 sites it rests on a form that is shallow in r²SCAN, with a filled level over the conduction edge or within 0.3 eV of it, and half or more of such forms ionised in a larger cell.", "r²SCAN": -0.43, "HSE06": -1.01, "DD-PBE0": -1.96, "HISS": -1.49, "HSE06, relaxed": -1.11}, {"member": "5.24 g/cm³, cooled at 10 K/ps", "note": "Over 26 of 32 sites, with a standard error of about 0.06. It leaves out any site whose level is buried in the valence band in one of these methods, and so may be too shallow. At 4 of those 26 sites it rests on a form that is shallow in r²SCAN, with a filled level over the conduction edge or within 0.3 eV of it, and half or more of such forms ionised in a larger cell.", "r²SCAN": -0.61, "HSE06": -1.25, "DD-PBE0": -2.33, "HISS": -1.77, "HSE06, relaxed": -1.33}, {"member": "4.75 g/cm³, cooled at 10 K/ps", "note": "Over 29 of 32 sites, with a standard error of about 0.08. It leaves out any site whose level is buried in the valence band in one of these methods, and so may be too shallow. At 11 of those 29 sites it rests on a form that is shallow in r²SCAN, with a filled level over the conduction edge or within 0.3 eV of it, and half or more of such forms ionised in a larger cell.", "r²SCAN": -0.41, "HSE06": -0.96, "DD-PBE0": -2.2, "HISS": -1.38, "HSE06, relaxed": -1.08}], "agreement": {"margin": 0.12, "all methods": {"on_each_member's_sign": {"agree": 4, "disagree": 0}, "on_each_pair's_order": {"agree": 3, "disagree": 0, "too_close_to_tell": 3}}, "HSE06 against r²SCAN": {"on_each_member's_sign": {"agree": 4, "disagree": 0}, "on_each_pair's_order": {"agree": 3, "disagree": 0, "too_close_to_tell": 3}, "mean_difference": -0.585, "mean_absolute_difference_as_percent_of_the_mean_size": 128.6, "mean_absolute_difference_in_changes_between_members_as_percent_of_their_mean_size": 37.8}, "DD-PBE0 against r²SCAN": {"on_each_member's_sign": {"agree": 4, "disagree": 0}, "on_each_pair's_order": {"agree": 3, "disagree": 0, "too_close_to_tell": 3}, "mean_difference": -1.61, "mean_absolute_difference_as_percent_of_the_mean_size": 353.8, "mean_absolute_difference_in_changes_between_members_as_percent_of_their_mean_size": 183.8}, "HISS against r²SCAN": {"on_each_member's_sign": {"agree": 4, "disagree": 0}, "on_each_pair's_order": {"agree": 3, "disagree": 0, "too_close_to_tell": 3}, "mean_difference": -1.06, "mean_absolute_difference_as_percent_of_the_mean_size": 233.0, "mean_absolute_difference_in_changes_between_members_as_percent_of_their_mean_size": 78.4}, "HSE06, relaxed against r²SCAN": {"on_each_member's_sign": {"agree": 4, "disagree": 0}, "on_each_pair's_order": {"agree": 3, "disagree": 0, "too_close_to_tell": 3}, "mean_difference": -0.69, "mean_absolute_difference_as_percent_of_the_mean_size": 151.6, "mean_absolute_difference_in_changes_between_members_as_percent_of_their_mean_size": 21.6}}}, {"quantity": "the mean over sites of the level (+1/−1) from the conduction edge with H⁻ alone at −1, in eV", "methods_and_checks": ["Plane-wave PAW DFT, in periodic amorphous cells of about 72 metal atoms that a learned potential quenched and r²SCAN relaxed. r²SCAN found the structures, and the hybrids are single points there. DD-PBE0 has 1/ε∞ of exact exchange, and HISS is a double range-separated hybrid. \"HSE06, relaxed\" is no single point, but has each structure converged again in HSE06. At each charge DFT relaxed starting structures about the site, and for a full shell that stayed there a learned potential proposed more. The lowest form at the site was taken, which needn't be the lowest in the cell. Where hops were searched, it then settled, step by step, into any lower minimum that it reaches with its electrons kept, either over less than 0.2 eV or, if that minimum is no hop away, by a way no higher than its lowest hop. Values are for the settled form unless they say otherwise. H was searched throughout one sphere, of radius 3.5 Å about an O, so its forms lie at different places. At +1 it's a hydroxyl. At −1 it was searched as H⁻ on metal, and separately as a hydroxyl beside two electrons that metals trap within 4.2 Å of the H, and a level takes the lower of those in each method unless it says otherwise. That second search mostly began by drawing two metals together as the O between them made way. It had no learned potential, hops or settling, so how fast its form arises is unknown, and charge 0 wasn't started from it. A formation energy has the Fermi level at the conduction edge, counts O from ½O₂ and H from ½H₂ at rest, and has Kumagai and Oba's correction for a charge's images. A level (q/q′) is the Fermi level at which those charges tie. Levels are counted from the same method's conduction edge in the perfect cell, with its atoms at rest, so a negative one is in the gap and a positive one in the band. A site that has no such form, as one that traps nothing, has no value. Two sites of a cell that give the same values, as where they lead to one form, count once. The methods share their sites, so they can agree on a difference that is only the sites' scatter, and the margin is only about one standard error of a difference. From each method's conduction edge, 29 levels lay on average 0.57 eV higher in r²SCAN than in the RPA with G₀W₀'s edge, and 0.40 higher in HSE06 (19 and 14% of G₀W₀'s gap). DD-PBE0's and HISS's differed from the RPA's by 2 and 5% of it (root mean squares), though their gaps are 17% wider. In a larger sample r²SCAN's offset from the RPA was about 60% greater in Ga₂O₃ than in In-rich films, and HSE06's 35% (from seven and eight levels), so both probably understate a fall in levels with Ga. Shallow forms may ionise in a larger cell, and are commonest in films with little Ga. We found no measured thermodynamic level or formation energy of this defect in an amorphous film, so those and their trends with composition are unchecked. r²SCAN and HSE06 make H a shallow donor in crystalline ZnO, In₂O₃ and β-Ga₂O₃, as H or muonium is observed to be, while DD-PBE0 and HISS put its (+1/−1) level 0.3 eV under β-Ga₂O₃'s conduction edge. In dense amorphous InGaZnO₄ each method makes the lowest H⁺ stabler than the lowest H⁻ up to the conduction edge, in all eight cells, and in HSE06 no neutral atom was stable at any of 58 sites, as measured carriers and muons imply. A hydroxyl beside two trapped electrons, which was searched after that check, is stabler than the cell's lowest H⁺ at the edge in one of them in DD-PBE0 and HISS, and in none in r²SCAN or HSE06. With no bar set, H⁻'s filled level there (at the 50 or so sites where it stood out from the valence band) was on average 27% shallower in HSE06 than a measured state that grows with H but may be OH's, and 3 to 6% deeper in HISS and DD-PBE0. Five of hydrogen's harmonic wavenumbers in crystalline ZnO and In₂O₃ were 5.3% from measured ones in r²SCAN (root mean square, with the stretches' anharmonicity taken out), which just misses our bar of 5%. HSE06's gap of amorphous InGaZnO₄ is 21% under measured ones, and DD-PBE0's and HISS's are 8 to 9% over."], "members": [{"member": "5.84 g/cm³, cooled at 10 K/ps", "note": "Over 61 of 64 sites, with a standard error of about 0.02.", "r²SCAN": 1.07, "HSE06": 0.92, "DD-PBE0": 0.52, "HISS": 0.58, "HSE06, relaxed": 0.88}, {"member": "5.53 g/cm³, cooled at 10 K/ps", "note": "Over 31 of 32 sites, with a standard error of about 0.04.", "r²SCAN": 0.89, "HSE06": 0.72, "DD-PBE0": 0.26, "HISS": 0.38, "HSE06, relaxed": 0.68}, {"member": "5.24 g/cm³, cooled at 10 K/ps", "note": "Over 30 of 32 sites, with a standard error of about 0.03.", "r²SCAN": 0.94, "HSE06": 0.77, "DD-PBE0": 0.26, "HISS": 0.45, "HSE06, relaxed": 0.73}, {"member": "4.75 g/cm³, cooled at 10 K/ps", "note": "Over 29 of 32 sites, with a standard error of about 0.03.", "r²SCAN": 0.74, "HSE06": 0.58, "DD-PBE0": -0.02, "HISS": 0.29, "HSE06, relaxed": 0.55}], "agreement": {"margin": 0.05, "all methods": {"on_each_member's_sign": {"agree": 3, "disagree": 0, "too_close_to_tell": 1}, "on_each_pair's_order": {"agree": 5, "disagree": 0, "too_close_to_tell": 1}}, "HSE06 against r²SCAN": {"on_each_member's_sign": {"agree": 4, "disagree": 0}, "on_each_pair's_order": {"agree": 5, "disagree": 0, "too_close_to_tell": 1}, "mean_difference": -0.163, "mean_absolute_difference_as_percent_of_the_mean_size": 17.9, "mean_absolute_difference_in_changes_between_members_as_percent_of_their_mean_size": 6.7}, "DD-PBE0 against r²SCAN": {"on_each_member's_sign": {"agree": 3, "disagree": 0, "too_close_to_tell": 1}, "on_each_pair's_order": {"agree": 5, "disagree": 0, "too_close_to_tell": 1}, "mean_difference": -0.655, "mean_absolute_difference_as_percent_of_the_mean_size": 72.0, "mean_absolute_difference_in_changes_between_members_as_percent_of_their_mean_size": 65.4}, "HISS against r²SCAN": {"on_each_member's_sign": {"agree": 4, "disagree": 0}, "on_each_pair's_order": {"agree": 5, "disagree": 0, "too_close_to_tell": 1}, "mean_difference": -0.485, "mean_absolute_difference_as_percent_of_the_mean_size": 53.3, "mean_absolute_difference_in_changes_between_members_as_percent_of_their_mean_size": 17.3}, "HSE06, relaxed against r²SCAN": {"on_each_member's_sign": {"agree": 4, "disagree": 0}, "on_each_pair's_order": {"agree": 5, "disagree": 0, "too_close_to_tell": 1}, "mean_difference": -0.2, "mean_absolute_difference_as_percent_of_the_mean_size": 22.0, "mean_absolute_difference_in_changes_between_members_as_percent_of_their_mean_size": 7.7}}}, {"quantity": "the mean over sites of the formation energy at charge −1 with H⁻ alone, in eV", "methods_and_checks": ["Plane-wave PAW DFT, in periodic amorphous cells of about 72 metal atoms that a learned potential quenched and r²SCAN relaxed. r²SCAN found the structures, and the hybrids are single points there. DD-PBE0 has 1/ε∞ of exact exchange, and HISS is a double range-separated hybrid. \"HSE06, relaxed\" is no single point, but has each structure converged again in HSE06. At each charge DFT relaxed starting structures about the site, and for a full shell that stayed there a learned potential proposed more. The lowest form at the site was taken, which needn't be the lowest in the cell. Where hops were searched, it then settled, step by step, into any lower minimum that it reaches with its electrons kept, either over less than 0.2 eV or, if that minimum is no hop away, by a way no higher than its lowest hop. Values are for the settled form unless they say otherwise. H was searched throughout one sphere, of radius 3.5 Å about an O, so its forms lie at different places. At +1 it's a hydroxyl. At −1 it was searched as H⁻ on metal, and separately as a hydroxyl beside two electrons that metals trap within 4.2 Å of the H, and a level takes the lower of those in each method unless it says otherwise. That second search mostly began by drawing two metals together as the O between them made way. It had no learned potential, hops or settling, so how fast its form arises is unknown, and charge 0 wasn't started from it. A formation energy has the Fermi level at the conduction edge, counts O from ½O₂ and H from ½H₂ at rest, and has Kumagai and Oba's correction for a charge's images. A level (q/q′) is the Fermi level at which those charges tie. Levels are counted from the same method's conduction edge in the perfect cell, with its atoms at rest, so a negative one is in the gap and a positive one in the band. A site that has no such form, as one that traps nothing, has no value. Two sites of a cell that give the same values, as where they lead to one form, count once. The methods share their sites, so they can agree on a difference that is only the sites' scatter, and the margin is only about one standard error of a difference. From each method's conduction edge, 29 levels lay on average 0.57 eV higher in r²SCAN than in the RPA with G₀W₀'s edge, and 0.40 higher in HSE06 (19 and 14% of G₀W₀'s gap). DD-PBE0's and HISS's differed from the RPA's by 2 and 5% of it (root mean squares), though their gaps are 17% wider. In a larger sample r²SCAN's offset from the RPA was about 60% greater in Ga₂O₃ than in In-rich films, and HSE06's 35% (from seven and eight levels), so both probably understate a fall in levels with Ga. Shallow forms may ionise in a larger cell, and are commonest in films with little Ga. We found no measured thermodynamic level or formation energy of this defect in an amorphous film, so those and their trends with composition are unchecked. r²SCAN and HSE06 make H a shallow donor in crystalline ZnO, In₂O₃ and β-Ga₂O₃, as H or muonium is observed to be, while DD-PBE0 and HISS put its (+1/−1) level 0.3 eV under β-Ga₂O₃'s conduction edge. In dense amorphous InGaZnO₄ each method makes the lowest H⁺ stabler than the lowest H⁻ up to the conduction edge, in all eight cells, and in HSE06 no neutral atom was stable at any of 58 sites, as measured carriers and muons imply. A hydroxyl beside two trapped electrons, which was searched after that check, is stabler than the cell's lowest H⁺ at the edge in one of them in DD-PBE0 and HISS, and in none in r²SCAN or HSE06. With no bar set, H⁻'s filled level there (at the 50 or so sites where it stood out from the valence band) was on average 27% shallower in HSE06 than a measured state that grows with H but may be OH's, and 3 to 6% deeper in HISS and DD-PBE0. Five of hydrogen's harmonic wavenumbers in crystalline ZnO and In₂O₃ were 5.3% from measured ones in r²SCAN (root mean square, with the stretches' anharmonicity taken out), which just misses our bar of 5%. HSE06's gap of amorphous InGaZnO₄ is 21% under measured ones, and DD-PBE0's and HISS's are 8 to 9% over."], "members": [{"member": "5.84 g/cm³, cooled at 10 K/ps", "note": "Over 60 of 64 sites, with a standard error of about 0.04.", "r²SCAN": 1.22, "HSE06": 1.08, "DD-PBE0": 0.67, "HISS": 0.73, "HSE06, relaxed": 1.05}, {"member": "5.53 g/cm³, cooled at 10 K/ps", "note": "Over 31 of 32 sites, with a standard error of about 0.06.", "r²SCAN": 0.97, "HSE06": 0.82, "DD-PBE0": 0.35, "HISS": 0.47, "HSE06, relaxed": 0.79}, {"member": "5.24 g/cm³, cooled at 10 K/ps", "note": "Over 31 of 32 sites, with a standard error of about 0.05.", "r²SCAN": 1.01, "HSE06": 0.86, "DD-PBE0": 0.34, "HISS": 0.54, "HSE06, relaxed": 0.82}, {"member": "4.75 g/cm³, cooled at 10 K/ps", "note": "Over 30 of 32 sites, with a standard error of about 0.06.", "r²SCAN": 0.79, "HSE06": 0.65, "DD-PBE0": 0.05, "HISS": 0.36, "HSE06, relaxed": 0.61}], "agreement": {"margin": 0.09, "all methods": {"on_each_member's_sign": {"agree": 3, "disagree": 0, "too_close_to_tell": 1}, "on_each_pair's_order": {"agree": 5, "disagree": 0, "too_close_to_tell": 1}}, "HSE06 against r²SCAN": {"on_each_member's_sign": {"agree": 4, "disagree": 0}, "on_each_pair's_order": {"agree": 5, "disagree": 0, "too_close_to_tell": 1}, "mean_difference": -0.145, "mean_absolute_difference_as_percent_of_the_mean_size": 14.5, "mean_absolute_difference_in_changes_between_members_as_percent_of_their_mean_size": 3.0}, "DD-PBE0 against r²SCAN": {"on_each_member's_sign": {"agree": 3, "disagree": 0, "too_close_to_tell": 1}, "on_each_pair's_order": {"agree": 5, "disagree": 0, "too_close_to_tell": 1}, "mean_difference": -0.645, "mean_absolute_difference_as_percent_of_the_mean_size": 64.7, "mean_absolute_difference_in_changes_between_members_as_percent_of_their_mean_size": 46.6}, "HISS against r²SCAN": {"on_each_member's_sign": {"agree": 4, "disagree": 0}, "on_each_pair's_order": {"agree": 5, "disagree": 0, "too_close_to_tell": 1}, "mean_difference": -0.473, "mean_absolute_difference_as_percent_of_the_mean_size": 47.4, "mean_absolute_difference_in_changes_between_members_as_percent_of_their_mean_size": 17.3}, "HSE06, relaxed against r²SCAN": {"on_each_member's_sign": {"agree": 4, "disagree": 0}, "on_each_pair's_order": {"agree": 5, "disagree": 0, "too_close_to_tell": 1}, "mean_difference": -0.18, "mean_absolute_difference_as_percent_of_the_mean_size": 18.0, "mean_absolute_difference_in_changes_between_members_as_percent_of_their_mean_size": 4.5}}}, {"quantity": "the mean over sites of the energy at charge −1 of the hydroxyl beside trapped electrons, over H⁻'s, in eV", "methods_and_checks": ["Plane-wave PAW DFT, in periodic amorphous cells of about 72 metal atoms that a learned potential quenched and r²SCAN relaxed. r²SCAN found the structures, and the hybrids are single points there. DD-PBE0 has 1/ε∞ of exact exchange, and HISS is a double range-separated hybrid. \"HSE06, relaxed\" is no single point, but has each structure converged again in HSE06. At each charge DFT relaxed starting structures about the site, and for a full shell that stayed there a learned potential proposed more. The lowest form at the site was taken, which needn't be the lowest in the cell. Where hops were searched, it then settled, step by step, into any lower minimum that it reaches with its electrons kept, either over less than 0.2 eV or, if that minimum is no hop away, by a way no higher than its lowest hop. Values are for the settled form unless they say otherwise. H was searched throughout one sphere, of radius 3.5 Å about an O, so its forms lie at different places. At +1 it's a hydroxyl. At −1 it was searched as H⁻ on metal, and separately as a hydroxyl beside two electrons that metals trap within 4.2 Å of the H, and a level takes the lower of those in each method unless it says otherwise. That second search mostly began by drawing two metals together as the O between them made way. It had no learned potential, hops or settling, so how fast its form arises is unknown, and charge 0 wasn't started from it. A formation energy has the Fermi level at the conduction edge, counts O from ½O₂ and H from ½H₂ at rest, and has Kumagai and Oba's correction for a charge's images. A level (q/q′) is the Fermi level at which those charges tie. Levels are counted from the same method's conduction edge in the perfect cell, with its atoms at rest, so a negative one is in the gap and a positive one in the band. A site that has no such form, as one that traps nothing, has no value. Two sites of a cell that give the same values, as where they lead to one form, count once. The methods share their sites, so they can agree on a difference that is only the sites' scatter, and the margin is only about one standard error of a difference. From each method's conduction edge, 29 levels lay on average 0.57 eV higher in r²SCAN than in the RPA with G₀W₀'s edge, and 0.40 higher in HSE06 (19 and 14% of G₀W₀'s gap). DD-PBE0's and HISS's differed from the RPA's by 2 and 5% of it (root mean squares), though their gaps are 17% wider. In a larger sample r²SCAN's offset from the RPA was about 60% greater in Ga₂O₃ than in In-rich films, and HSE06's 35% (from seven and eight levels), so both probably understate a fall in levels with Ga. Shallow forms may ionise in a larger cell, and are commonest in films with little Ga. We found no measured thermodynamic level or formation energy of this defect in an amorphous film, so those and their trends with composition are unchecked. r²SCAN and HSE06 make H a shallow donor in crystalline ZnO, In₂O₃ and β-Ga₂O₃, as H or muonium is observed to be, while DD-PBE0 and HISS put its (+1/−1) level 0.3 eV under β-Ga₂O₃'s conduction edge. In dense amorphous InGaZnO₄ each method makes the lowest H⁺ stabler than the lowest H⁻ up to the conduction edge, in all eight cells, and in HSE06 no neutral atom was stable at any of 58 sites, as measured carriers and muons imply. A hydroxyl beside two trapped electrons, which was searched after that check, is stabler than the cell's lowest H⁺ at the edge in one of them in DD-PBE0 and HISS, and in none in r²SCAN or HSE06. With no bar set, H⁻'s filled level there (at the 50 or so sites where it stood out from the valence band) was on average 27% shallower in HSE06 than a measured state that grows with H but may be OH's, and 3 to 6% deeper in HISS and DD-PBE0. Five of hydrogen's harmonic wavenumbers in crystalline ZnO and In₂O₃ were 5.3% from measured ones in r²SCAN (root mean square, with the stretches' anharmonicity taken out), which just misses our bar of 5%. HSE06's gap of amorphous InGaZnO₄ is 21% under measured ones, and DD-PBE0's and HISS's are 8 to 9% over."], "members": [{"member": "5.84 g/cm³, cooled at 10 K/ps", "note": "Over 57 of 64 sites, with a standard error of about 0.06. At 23 of those 57 sites it rests on a form that is shallow in r²SCAN, with a filled level over the conduction edge or within 0.3 eV of it, and half or more of such forms ionised in a larger cell.", "r²SCAN": -0.36, "HSE06": -0.43, "DD-PBE0": -0.4, "HISS": -0.29, "HSE06, relaxed": -0.44}, {"member": "5.53 g/cm³, cooled at 10 K/ps", "note": "Over 30 of 32 sites, with a standard error of about 0.05. At 12 of those 30 sites it rests on a form that is shallow in r²SCAN, with a filled level over the conduction edge or within 0.3 eV of it, and half or more of such forms ionised in a larger cell.", "r²SCAN": -0.49, "HSE06": -0.54, "DD-PBE0": -0.49, "HISS": -0.36, "HSE06, relaxed": -0.55}, {"member": "5.24 g/cm³, cooled at 10 K/ps", "note": "Over 29 of 32 sites, with a standard error of about 0.07. At 4 of those 29 sites it rests on a form that is shallow in r²SCAN, with a filled level over the conduction edge or within 0.3 eV of it, and half or more of such forms ionised in a larger cell.", "r²SCAN": -0.61, "HSE06": -0.67, "DD-PBE0": -0.61, "HISS": -0.51, "HSE06, relaxed": -0.66}, {"member": "4.75 g/cm³, cooled at 10 K/ps", "note": "Over 29 of 32 sites, with a standard error of about 0.08. At 11 of those 29 sites it rests on a form that is shallow in r²SCAN, with a filled level over the conduction edge or within 0.3 eV of it, and half or more of such forms ionised in a larger cell.", "r²SCAN": -0.51, "HSE06": -0.6, "DD-PBE0": -0.49, "HISS": -0.4, "HSE06, relaxed": -0.61}], "agreement": {"margin": 0.11, "all methods": {"on_each_member's_sign": {"agree": 4, "disagree": 0}, "on_each_pair's_order": {"agree": 1, "disagree": 0, "too_close_to_tell": 5}}, "HSE06 against r²SCAN": {"on_each_member's_sign": {"agree": 4, "disagree": 0}, "on_each_pair's_order": {"agree": 3, "disagree": 0, "too_close_to_tell": 3}, "mean_difference": -0.0675, "mean_absolute_difference_as_percent_of_the_mean_size": 13.7, "mean_absolute_difference_in_changes_between_members_as_percent_of_their_mean_size": 16.9}, "DD-PBE0 against r²SCAN": {"on_each_member's_sign": {"agree": 4, "disagree": 0}, "on_each_pair's_order": {"agree": 2, "disagree": 0, "too_close_to_tell": 4}, "mean_difference": -0.005, "mean_absolute_difference_as_percent_of_the_mean_size": 3.0, "mean_absolute_difference_in_changes_between_members_as_percent_of_their_mean_size": 23.4}, "HISS against r²SCAN": {"on_each_member's_sign": {"agree": 4, "disagree": 0}, "on_each_pair's_order": {"agree": 2, "disagree": 0, "too_close_to_tell": 4}, "mean_difference": 0.102, "mean_absolute_difference_as_percent_of_the_mean_size": 20.8, "mean_absolute_difference_in_changes_between_members_as_percent_of_their_mean_size": 24.7}, "HSE06, relaxed against r²SCAN": {"on_each_member's_sign": {"agree": 4, "disagree": 0}, "on_each_pair's_order": {"agree": 2, "disagree": 0, "too_close_to_tell": 4}, "mean_difference": -0.0725, "mean_absolute_difference_as_percent_of_the_mean_size": 14.7, "mean_absolute_difference_in_changes_between_members_as_percent_of_their_mean_size": 22.1}}}, {"quantity": "the mean over sites of the barrier of the lowest hop found at charge +1 (the proton moves to another O), in eV", "methods_and_checks": ["Plane-wave PAW DFT, in periodic amorphous cells of about 72 metal atoms that a learned potential quenched and r²SCAN relaxed. r²SCAN found the structures, and the hybrids are single points there. DD-PBE0 has 1/ε∞ of exact exchange, and HISS is a double range-separated hybrid. \"HSE06, relaxed\" is no single point, but has each structure converged again in HSE06. At each charge DFT relaxed starting structures about the site, and for a full shell that stayed there a learned potential proposed more. The lowest form at the site was taken, which needn't be the lowest in the cell. Where hops were searched, it then settled, step by step, into any lower minimum that it reaches with its electrons kept, either over less than 0.2 eV or, if that minimum is no hop away, by a way no higher than its lowest hop. Values are for the settled form unless they say otherwise. H was searched throughout one sphere, of radius 3.5 Å about an O, so its forms lie at different places. At +1 it's a hydroxyl. At −1 it was searched as H⁻ on metal, and separately as a hydroxyl beside two electrons that metals trap within 4.2 Å of the H, and a level takes the lower of those in each method unless it says otherwise. That second search mostly began by drawing two metals together as the O between them made way. It had no learned potential, hops or settling, so how fast its form arises is unknown, and charge 0 wasn't started from it. A hop moves an O or H by over 1.5 Å to another site, or changes what an H is bonded to. It keeps any trapped electrons at every minimum and saddle on its way, and in r²SCAN has a barrier back of at least 0.15 eV. Its barrier is r²SCAN's highest saddle over the start, with no zero-point energy or correction for images. Where it has several, those within 0.1 eV of that one were tested too, and some lower ones, as where its prefactor is large. Its rate adds the waiting time over any of them that lengthens the wait by a quarter or more in some method. An untested one may still be the slowest. A rate is along that one way, and counts no time in any minimum but the start. A hop's end may fall further. A single hop may be undone, so these aren't the activation energies of diffusion. A hop is a site's lowest of its sort in r²SCAN, even where the defect would sooner ionise. A site has no value where none of that sort was converged, and may have none where its search suggests a lower one, so those that have one needn't be typical. Nor has it one in a method in which the hop is shallow, with a filled level at its start or a counted saddle over the conduction edge or within 0.3 eV of it. Two sites of a cell that give the same values, as where they lead to one form, count once. The methods share their sites, so they can agree on a difference that is only the sites' scatter, and the margin is only about one standard error of a difference. Against the RPA at the same structures, 36 barriers of defects with H were on average 12% lower in r²SCAN, and 7 to 8% in HSE06 and DD-PBE0, while HISS's scattered by 12%. For 24 of bare vacancies, the root mean square difference was 5% in HSE06 and DD-PBE0, 10% in r²SCAN and 14% in HISS. Converged again in cells eight times as large, in r²SCAN at the lower cutoff, 61 barriers moved by 0.10 eV (root mean square; 12% of their mean), and most where the defect rearranges the film widely. Nine more had saddles whose filled level lay over r²SCAN's conduction edge or within 0.3 eV of it, and at least four of those ionised. Even with their electrons kept at the defect, the nine fell by 25% on average (17% in HSE06 at those structures), and two by over 75%. We found no measurement of single hops in a film, or of H⁻'s, so only H⁺'s long-range diffusion was tested. For H⁺ in crystalline In₂O₃, HSE06's diffusivity at 450 °C was 6 times the measured one, within our bar of 30 times, but its activation energy was 44% (0.21 eV) too high, which misses our bar of 25%. In amorphous InGaZnO₄, HSE06's diffusivity (a geometric mean of eight cells) was off from four measured ones by a factor of 12 (from the logarithms' root mean square), within the bar of 30, being about 12 times too low at 100 °C and 19 times too high at 400. Its activation energy was 54% (0.44 eV) over the slope through those four, which misses the bar of 25%, and the other methods' were 46 to 68% over. The search was widened after the first comparison, in which HSE06 had a factor of 14 and 61%. The four are from one study, by way of a later paper's figure, of films rich in H whose ratio we took to be 1:1:1, and don't lie on one line: deuterium's slope up to 200 °C is 0.89 eV, and H's from 300 °C is 1.29. In crystalline ZnO, where we set no bar as measured slopes disagree, HSE06's diffusivity at 300 °C was about 85 times two measured ones, which traps may lower. Models of films' anneals and transistors' drift that were built on like calculations have missed their tests against measurements."], "members": [{"member": "5.84 g/cm³, cooled at 10 K/ps", "note": "Over 54 of 64 sites, with a standard error of about 0.03.", "r²SCAN": 0.62, "HSE06": 0.65, "DD-PBE0": 0.67, "HISS": 0.73, "HSE06, relaxed": 0.65}, {"member": "5.53 g/cm³, cooled at 10 K/ps", "note": "Over 30 of 32 sites, with a standard error of about 0.05.", "r²SCAN": 0.66, "HSE06": 0.68, "DD-PBE0": 0.69, "HISS": 0.74, "HSE06, relaxed": 0.68}, {"member": "5.24 g/cm³, cooled at 10 K/ps", "note": "Over 29 of 32 sites, with a standard error of about 0.06.", "r²SCAN": 0.69, "HSE06": 0.7, "DD-PBE0": 0.71, "HISS": 0.73, "HSE06, relaxed": 0.7}, {"member": "4.75 g/cm³, cooled at 10 K/ps", "note": "Over 26 of 32 sites, with a standard error of about 0.06.", "r²SCAN": 0.69, "HSE06": 0.72, "DD-PBE0": 0.76, "HISS": 0.8, "HSE06, relaxed": 0.72}], "agreement": {"margin": 0.08, "all methods": {"on_each_member's_sign": {"agree": 4, "disagree": 0}, "on_each_pair's_order": {"agree": 0, "disagree": 0, "too_close_to_tell": 6}}, "HSE06 against r²SCAN": {"on_each_member's_sign": {"agree": 4, "disagree": 0}, "on_each_pair's_order": {"agree": 0, "disagree": 0, "too_close_to_tell": 6}, "mean_difference": 0.0225, "mean_absolute_difference_as_percent_of_the_mean_size": 3.4, "mean_absolute_difference_in_changes_between_members_as_percent_of_their_mean_size": null}, "DD-PBE0 against r²SCAN": {"on_each_member's_sign": {"agree": 4, "disagree": 0}, "on_each_pair's_order": {"agree": 0, "disagree": 0, "too_close_to_tell": 6}, "mean_difference": 0.0425, "mean_absolute_difference_as_percent_of_the_mean_size": 6.4, "mean_absolute_difference_in_changes_between_members_as_percent_of_their_mean_size": null}, "HISS against r²SCAN": {"on_each_member's_sign": {"agree": 4, "disagree": 0}, "on_each_pair's_order": {"agree": 0, "disagree": 0, "too_close_to_tell": 6}, "mean_difference": 0.085, "mean_absolute_difference_as_percent_of_the_mean_size": 12.8, "mean_absolute_difference_in_changes_between_members_as_percent_of_their_mean_size": null}, "HSE06, relaxed against r²SCAN": {"on_each_member's_sign": {"agree": 4, "disagree": 0}, "on_each_pair's_order": {"agree": 0, "disagree": 0, "too_close_to_tell": 6}, "mean_difference": 0.0225, "mean_absolute_difference_as_percent_of_the_mean_size": 3.4, "mean_absolute_difference_in_changes_between_members_as_percent_of_their_mean_size": null}}}, {"quantity": "the mean over sites of log10 of the rate per second of the lowest hop found at charge +1 (the proton moves to another O), at 400 °C", "methods_and_checks": ["Plane-wave PAW DFT, in periodic amorphous cells of about 72 metal atoms that a learned potential quenched and r²SCAN relaxed. r²SCAN found the structures, and the hybrids are single points there. DD-PBE0 has 1/ε∞ of exact exchange, and HISS is a double range-separated hybrid. \"HSE06, relaxed\" is no single point, but has each structure converged again in HSE06. At each charge DFT relaxed starting structures about the site, and for a full shell that stayed there a learned potential proposed more. The lowest form at the site was taken, which needn't be the lowest in the cell. Where hops were searched, it then settled, step by step, into any lower minimum that it reaches with its electrons kept, either over less than 0.2 eV or, if that minimum is no hop away, by a way no higher than its lowest hop. Values are for the settled form unless they say otherwise. H was searched throughout one sphere, of radius 3.5 Å about an O, so its forms lie at different places. At +1 it's a hydroxyl. At −1 it was searched as H⁻ on metal, and separately as a hydroxyl beside two electrons that metals trap within 4.2 Å of the H, and a level takes the lower of those in each method unless it says otherwise. That second search mostly began by drawing two metals together as the O between them made way. It had no learned potential, hops or settling, so how fast its form arises is unknown, and charge 0 wasn't started from it. A hop moves an O or H by over 1.5 Å to another site, or changes what an H is bonded to. It keeps any trapped electrons at every minimum and saddle on its way, and in r²SCAN has a barrier back of at least 0.15 eV. Its barrier is r²SCAN's highest saddle over the start, with no zero-point energy or correction for images. Where it has several, those within 0.1 eV of that one were tested too, and some lower ones, as where its prefactor is large. Its rate adds the waiting time over any of them that lengthens the wait by a quarter or more in some method. An untested one may still be the slowest. A rate is along that one way, and counts no time in any minimum but the start. A hop's end may fall further. A single hop may be undone, so these aren't the activation energies of diffusion. A hop is a site's lowest of its sort in r²SCAN, even where the defect would sooner ionise. A site has no value where none of that sort was converged, and may have none where its search suggests a lower one, so those that have one needn't be typical. Nor has it one in a method in which the hop is shallow, with a filled level at its start or a counted saddle over the conduction edge or within 0.3 eV of it. Rates are from harmonic transition-state theory with quantum modes and no thermal expansion, times Skodje and Truhlar's tunnelling factor for a parabolic barrier. A prefactor is one saddle's rate divided by exp(−barrier/kT), so it includes the zero-point energy, which the barrier leaves out. Every method's rate has r²SCAN's prefactor, in which any other mode within 15 cm⁻¹ of zero counts as 15. Two sites of a cell that give the same values, as where they lead to one form, count once. The methods share their sites, so they can agree on a difference that is only the sites' scatter, and the margin is only about one standard error of a difference. Against the RPA at the same structures, 36 barriers of defects with H were on average 12% lower in r²SCAN, and 7 to 8% in HSE06 and DD-PBE0, while HISS's scattered by 12%. For 24 of bare vacancies, the root mean square difference was 5% in HSE06 and DD-PBE0, 10% in r²SCAN and 14% in HISS. Converged again in cells eight times as large, in r²SCAN at the lower cutoff, 61 barriers moved by 0.10 eV (root mean square; 12% of their mean), and most where the defect rearranges the film widely. Nine more had saddles whose filled level lay over r²SCAN's conduction edge or within 0.3 eV of it, and at least four of those ionised. Even with their electrons kept at the defect, the nine fell by 25% on average (17% in HSE06 at those structures), and two by over 75%. We found no measurement of single hops in a film, or of H⁻'s, so only H⁺'s long-range diffusion was tested. For H⁺ in crystalline In₂O₃, HSE06's diffusivity at 450 °C was 6 times the measured one, within our bar of 30 times, but its activation energy was 44% (0.21 eV) too high, which misses our bar of 25%. In amorphous InGaZnO₄, HSE06's diffusivity (a geometric mean of eight cells) was off from four measured ones by a factor of 12 (from the logarithms' root mean square), within the bar of 30, being about 12 times too low at 100 °C and 19 times too high at 400. Its activation energy was 54% (0.44 eV) over the slope through those four, which misses the bar of 25%, and the other methods' were 46 to 68% over. The search was widened after the first comparison, in which HSE06 had a factor of 14 and 61%. The four are from one study, by way of a later paper's figure, of films rich in H whose ratio we took to be 1:1:1, and don't lie on one line: deuterium's slope up to 200 °C is 0.89 eV, and H's from 300 °C is 1.29. In crystalline ZnO, where we set no bar as measured slopes disagree, HSE06's diffusivity at 300 °C was about 85 times two measured ones, which traps may lower. Models of films' anneals and transistors' drift that were built on like calculations have missed their tests against measurements."], "members": [{"member": "5.84 g/cm³, cooled at 10 K/ps", "note": "Over 54 of 64 sites, with a standard error of about 0.24. At 1 of the 64 sites the hop is too fast for the theory in some method, and the mean takes its formula's rate all the same, up to kT/h.", "r²SCAN": 8.8, "HSE06": 8.6, "DD-PBE0": 8.5, "HISS": 8.0, "HSE06, relaxed": 8.6}, {"member": "5.53 g/cm³, cooled at 10 K/ps", "note": "Over 30 of 32 sites, with a standard error of about 0.40. At 2 of the 32 sites the hop is too fast for the theory in some method, and the mean takes its formula's rate all the same, up to kT/h.", "r²SCAN": 8.5, "HSE06": 8.4, "DD-PBE0": 8.3, "HISS": 8.0, "HSE06, relaxed": 8.4}, {"member": "5.24 g/cm³, cooled at 10 K/ps", "note": "Over 29 of 32 sites, with a standard error of about 0.42.", "r²SCAN": 8.0, "HSE06": 8.0, "DD-PBE0": 7.9, "HISS": 7.7, "HSE06, relaxed": 8.0}, {"member": "4.75 g/cm³, cooled at 10 K/ps", "note": "Over 26 of 32 sites, with a standard error of about 0.43. At 1 of the 32 sites the hop is too fast for the theory in some method, and the mean takes its formula's rate all the same, up to kT/h.", "r²SCAN": 8.5, "HSE06": 8.3, "DD-PBE0": 7.9, "HISS": 7.6, "HSE06, relaxed": 8.3}], "agreement": {"margin": 0.61, "all methods": {"on_each_member's_sign": {"agree": 4, "disagree": 0}, "on_each_pair's_order": {"agree": 0, "disagree": 0, "too_close_to_tell": 6}}, "HSE06 against r²SCAN": {"on_each_member's_sign": {"agree": 4, "disagree": 0}, "on_each_pair's_order": {"agree": 0, "disagree": 0, "too_close_to_tell": 6}, "mean_difference": -0.125, "mean_absolute_difference_as_percent_of_the_mean_size": 1.5, "mean_absolute_difference_in_changes_between_members_as_percent_of_their_mean_size": null}, "DD-PBE0 against r²SCAN": {"on_each_member's_sign": {"agree": 4, "disagree": 0}, "on_each_pair's_order": {"agree": 0, "disagree": 0, "too_close_to_tell": 6}, "mean_difference": -0.3, "mean_absolute_difference_as_percent_of_the_mean_size": 3.6, "mean_absolute_difference_in_changes_between_members_as_percent_of_their_mean_size": null}, "HISS against r²SCAN": {"on_each_member's_sign": {"agree": 4, "disagree": 0}, "on_each_pair's_order": {"agree": 0, "disagree": 0, "too_close_to_tell": 6}, "mean_difference": -0.625, "mean_absolute_difference_as_percent_of_the_mean_size": 7.4, "mean_absolute_difference_in_changes_between_members_as_percent_of_their_mean_size": null}, "HSE06, relaxed against r²SCAN": {"on_each_member's_sign": {"agree": 4, "disagree": 0}, "on_each_pair's_order": {"agree": 0, "disagree": 0, "too_close_to_tell": 6}, "mean_difference": -0.125, "mean_absolute_difference_as_percent_of_the_mean_size": 1.5, "mean_absolute_difference_in_changes_between_members_as_percent_of_their_mean_size": null}}}, {"quantity": "the mean over sites of the barrier of the lowest hop found at charge −1 (from H on metal to a hydroxyl), in eV", "methods_and_checks": ["Plane-wave PAW DFT, in periodic amorphous cells of about 72 metal atoms that a learned potential quenched and r²SCAN relaxed. r²SCAN found the structures, and the hybrids are single points there. DD-PBE0 has 1/ε∞ of exact exchange, and HISS is a double range-separated hybrid. \"HSE06, relaxed\" is no single point, but has each structure converged again in HSE06. At each charge DFT relaxed starting structures about the site, and for a full shell that stayed there a learned potential proposed more. The lowest form at the site was taken, which needn't be the lowest in the cell. Where hops were searched, it then settled, step by step, into any lower minimum that it reaches with its electrons kept, either over less than 0.2 eV or, if that minimum is no hop away, by a way no higher than its lowest hop. Values are for the settled form unless they say otherwise. H was searched throughout one sphere, of radius 3.5 Å about an O, so its forms lie at different places. At +1 it's a hydroxyl. At −1 it was searched as H⁻ on metal, and separately as a hydroxyl beside two electrons that metals trap within 4.2 Å of the H, and a level takes the lower of those in each method unless it says otherwise. That second search mostly began by drawing two metals together as the O between them made way. It had no learned potential, hops or settling, so how fast its form arises is unknown, and charge 0 wasn't started from it. A hop moves an O or H by over 1.5 Å to another site, or changes what an H is bonded to. It keeps any trapped electrons at every minimum and saddle on its way, and in r²SCAN has a barrier back of at least 0.15 eV. Its barrier is r²SCAN's highest saddle over the start, with no zero-point energy or correction for images. Where it has several, those within 0.1 eV of that one were tested too, and some lower ones, as where its prefactor is large. Its rate adds the waiting time over any of them that lengthens the wait by a quarter or more in some method. An untested one may still be the slowest. A rate is along that one way, and counts no time in any minimum but the start. A hop's end may fall further. A single hop may be undone, so these aren't the activation energies of diffusion. A hop is a site's lowest of its sort in r²SCAN, even where the defect would sooner ionise. A site has no value where none of that sort was converged, and may have none where its search suggests a lower one, so those that have one needn't be typical. Nor has it one in a method in which the hop is shallow, with a filled level at its start or a counted saddle over the conduction edge or within 0.3 eV of it. Two sites of a cell that give the same values, as where they lead to one form, count once. The methods share their sites, so they can agree on a difference that is only the sites' scatter, and the margin is only about one standard error of a difference. Against the RPA at the same structures, 36 barriers of defects with H were on average 12% lower in r²SCAN, and 7 to 8% in HSE06 and DD-PBE0, while HISS's scattered by 12%. For 24 of bare vacancies, the root mean square difference was 5% in HSE06 and DD-PBE0, 10% in r²SCAN and 14% in HISS. Converged again in cells eight times as large, in r²SCAN at the lower cutoff, 61 barriers moved by 0.10 eV (root mean square; 12% of their mean), and most where the defect rearranges the film widely. Nine more had saddles whose filled level lay over r²SCAN's conduction edge or within 0.3 eV of it, and at least four of those ionised. Even with their electrons kept at the defect, the nine fell by 25% on average (17% in HSE06 at those structures), and two by over 75%. We found no measurement of single hops in a film, or of H⁻'s, so only H⁺'s long-range diffusion was tested. For H⁺ in crystalline In₂O₃, HSE06's diffusivity at 450 °C was 6 times the measured one, within our bar of 30 times, but its activation energy was 44% (0.21 eV) too high, which misses our bar of 25%. In amorphous InGaZnO₄, HSE06's diffusivity (a geometric mean of eight cells) was off from four measured ones by a factor of 12 (from the logarithms' root mean square), within the bar of 30, being about 12 times too low at 100 °C and 19 times too high at 400. Its activation energy was 54% (0.44 eV) over the slope through those four, which misses the bar of 25%, and the other methods' were 46 to 68% over. The search was widened after the first comparison, in which HSE06 had a factor of 14 and 61%. The four are from one study, by way of a later paper's figure, of films rich in H whose ratio we took to be 1:1:1, and don't lie on one line: deuterium's slope up to 200 °C is 0.89 eV, and H's from 300 °C is 1.29. In crystalline ZnO, where we set no bar as measured slopes disagree, HSE06's diffusivity at 300 °C was about 85 times two measured ones, which traps may lower. Models of films' anneals and transistors' drift that were built on like calculations have missed their tests against measurements."], "members": [{"member": "5.84 g/cm³, cooled at 10 K/ps", "note": "Over 21 of 64 sites, with a standard error of about 0.10. In r²SCAN the defect would probably ionise first at 3 of them, and the hop is shallow at 12 of them, where a larger cell would probably lower its barrier.", "HSE06": 1.22, "DD-PBE0": 1.26, "HISS": 1.39, "HSE06, relaxed": 1.22}, {"member": "5.53 g/cm³, cooled at 10 K/ps", "note": "Over 12 of 32 sites, with a standard error of about 0.11. In r²SCAN the defect would probably ionise first at 2 of them, and the hop is shallow at 4 of them, where a larger cell would probably lower its barrier.", "HSE06": 1.16, "DD-PBE0": 1.24, "HISS": 1.42, "HSE06, relaxed": 1.16}, {"member": "5.24 g/cm³, cooled at 10 K/ps", "note": "Over 17 of 32 sites, with a standard error of about 0.11. In r²SCAN the defect would probably ionise first at 2 of them, and the hop is shallow at 6 of them, where a larger cell would probably lower its barrier.", "HSE06": 1.16, "DD-PBE0": 1.23, "HISS": 1.34, "HSE06, relaxed": 1.16}, {"member": "4.75 g/cm³, cooled at 10 K/ps", "note": "Over 17 of 32 sites, with a standard error of about 0.09. In r²SCAN the defect would probably ionise first at 1 of them, and the hop is shallow at 3 of them, where a larger cell would probably lower its barrier.", "HSE06": 1.18, "DD-PBE0": 1.3, "HISS": 1.4, "HSE06, relaxed": 1.18}], "agreement": {"margin": 0.16, "all methods": {"on_each_member's_sign": {"agree": 4, "disagree": 0}, "on_each_pair's_order": {"agree": 0, "disagree": 0, "too_close_to_tell": 6}}, "DD-PBE0 against HSE06": {"on_each_member's_sign": {"agree": 4, "disagree": 0}, "on_each_pair's_order": {"agree": 0, "disagree": 0, "too_close_to_tell": 6}, "mean_difference": 0.0775, "mean_absolute_difference_as_percent_of_the_mean_size": 6.6, "mean_absolute_difference_in_changes_between_members_as_percent_of_their_mean_size": null}, "HISS against HSE06": {"on_each_member's_sign": {"agree": 4, "disagree": 0}, "on_each_pair's_order": {"agree": 0, "disagree": 0, "too_close_to_tell": 6}, "mean_difference": 0.208, "mean_absolute_difference_as_percent_of_the_mean_size": 17.6, "mean_absolute_difference_in_changes_between_members_as_percent_of_their_mean_size": null}, "HSE06, relaxed against HSE06": {"on_each_member's_sign": {"agree": 4, "disagree": 0}, "on_each_pair's_order": {"agree": 0, "disagree": 0, "too_close_to_tell": 6}, "mean_difference": 0.0, "mean_absolute_difference_as_percent_of_the_mean_size": 0.0, "mean_absolute_difference_in_changes_between_members_as_percent_of_their_mean_size": null}}}, {"quantity": "the mean over sites of log10 of the rate per second of the lowest hop found at charge −1 (from H on metal to a hydroxyl), at 400 °C", "methods_and_checks": ["Plane-wave PAW DFT, in periodic amorphous cells of about 72 metal atoms that a learned potential quenched and r²SCAN relaxed. r²SCAN found the structures, and the hybrids are single points there. DD-PBE0 has 1/ε∞ of exact exchange, and HISS is a double range-separated hybrid. \"HSE06, relaxed\" is no single point, but has each structure converged again in HSE06. At each charge DFT relaxed starting structures about the site, and for a full shell that stayed there a learned potential proposed more. The lowest form at the site was taken, which needn't be the lowest in the cell. Where hops were searched, it then settled, step by step, into any lower minimum that it reaches with its electrons kept, either over less than 0.2 eV or, if that minimum is no hop away, by a way no higher than its lowest hop. Values are for the settled form unless they say otherwise. H was searched throughout one sphere, of radius 3.5 Å about an O, so its forms lie at different places. At +1 it's a hydroxyl. At −1 it was searched as H⁻ on metal, and separately as a hydroxyl beside two electrons that metals trap within 4.2 Å of the H, and a level takes the lower of those in each method unless it says otherwise. That second search mostly began by drawing two metals together as the O between them made way. It had no learned potential, hops or settling, so how fast its form arises is unknown, and charge 0 wasn't started from it. A hop moves an O or H by over 1.5 Å to another site, or changes what an H is bonded to. It keeps any trapped electrons at every minimum and saddle on its way, and in r²SCAN has a barrier back of at least 0.15 eV. Its barrier is r²SCAN's highest saddle over the start, with no zero-point energy or correction for images. Where it has several, those within 0.1 eV of that one were tested too, and some lower ones, as where its prefactor is large. Its rate adds the waiting time over any of them that lengthens the wait by a quarter or more in some method. An untested one may still be the slowest. A rate is along that one way, and counts no time in any minimum but the start. A hop's end may fall further. A single hop may be undone, so these aren't the activation energies of diffusion. A hop is a site's lowest of its sort in r²SCAN, even where the defect would sooner ionise. A site has no value where none of that sort was converged, and may have none where its search suggests a lower one, so those that have one needn't be typical. Nor has it one in a method in which the hop is shallow, with a filled level at its start or a counted saddle over the conduction edge or within 0.3 eV of it. Rates are from harmonic transition-state theory with quantum modes and no thermal expansion, times Skodje and Truhlar's tunnelling factor for a parabolic barrier. A prefactor is one saddle's rate divided by exp(−barrier/kT), so it includes the zero-point energy, which the barrier leaves out. Every method's rate has r²SCAN's prefactor, in which any other mode within 15 cm⁻¹ of zero counts as 15. Two sites of a cell that give the same values, as where they lead to one form, count once. The methods share their sites, so they can agree on a difference that is only the sites' scatter, and the margin is only about one standard error of a difference. Against the RPA at the same structures, 36 barriers of defects with H were on average 12% lower in r²SCAN, and 7 to 8% in HSE06 and DD-PBE0, while HISS's scattered by 12%. For 24 of bare vacancies, the root mean square difference was 5% in HSE06 and DD-PBE0, 10% in r²SCAN and 14% in HISS. Converged again in cells eight times as large, in r²SCAN at the lower cutoff, 61 barriers moved by 0.10 eV (root mean square; 12% of their mean), and most where the defect rearranges the film widely. Nine more had saddles whose filled level lay over r²SCAN's conduction edge or within 0.3 eV of it, and at least four of those ionised. Even with their electrons kept at the defect, the nine fell by 25% on average (17% in HSE06 at those structures), and two by over 75%. We found no measurement of single hops in a film, or of H⁻'s, so only H⁺'s long-range diffusion was tested. For H⁺ in crystalline In₂O₃, HSE06's diffusivity at 450 °C was 6 times the measured one, within our bar of 30 times, but its activation energy was 44% (0.21 eV) too high, which misses our bar of 25%. In amorphous InGaZnO₄, HSE06's diffusivity (a geometric mean of eight cells) was off from four measured ones by a factor of 12 (from the logarithms' root mean square), within the bar of 30, being about 12 times too low at 100 °C and 19 times too high at 400. Its activation energy was 54% (0.44 eV) over the slope through those four, which misses the bar of 25%, and the other methods' were 46 to 68% over. The search was widened after the first comparison, in which HSE06 had a factor of 14 and 61%. The four are from one study, by way of a later paper's figure, of films rich in H whose ratio we took to be 1:1:1, and don't lie on one line: deuterium's slope up to 200 °C is 0.89 eV, and H's from 300 °C is 1.29. In crystalline ZnO, where we set no bar as measured slopes disagree, HSE06's diffusivity at 300 °C was about 85 times two measured ones, which traps may lower. Models of films' anneals and transistors' drift that were built on like calculations have missed their tests against measurements."], "members": [{"member": "5.84 g/cm³, cooled at 10 K/ps", "note": "Over 20 of 64 sites, with a standard error of about 0.67. In r²SCAN the defect would probably ionise first at 3 of them, and the hop is shallow at 12 of them, where a larger cell would probably lower its barrier.", "HSE06": 4.8, "DD-PBE0": 4.6, "HISS": 3.6, "HSE06, relaxed": 4.9}, {"member": "5.53 g/cm³, cooled at 10 K/ps", "note": "Over 12 of 32 sites, with a standard error of about 0.78. In r²SCAN the defect would probably ionise first at 2 of them, and the hop is shallow at 4 of them, where a larger cell would probably lower its barrier.", "HSE06": 5.3, "DD-PBE0": 4.7, "HISS": 3.3, "HSE06, relaxed": 5.3}, {"member": "5.24 g/cm³, cooled at 10 K/ps", "note": "Over 17 of 32 sites, with a standard error of about 0.77. In r²SCAN the defect would probably ionise first at 2 of them, and the hop is shallow at 6 of them, where a larger cell would probably lower its barrier.", "HSE06": 5.2, "DD-PBE0": 4.7, "HISS": 3.8, "HSE06, relaxed": 5.2}, {"member": "4.75 g/cm³, cooled at 10 K/ps", "note": "Over 17 of 32 sites, with a standard error of about 0.61. In r²SCAN the defect would probably ionise first at 1 of them, and the hop is shallow at 3 of them, where a larger cell would probably lower its barrier.", "HSE06": 5.3, "DD-PBE0": 4.4, "HISS": 3.6, "HSE06, relaxed": 5.3}], "agreement": {"margin": 1.1, "all methods": {"on_each_member's_sign": {"agree": 4, "disagree": 0}, "on_each_pair's_order": {"agree": 0, "disagree": 0, "too_close_to_tell": 6}}, "DD-PBE0 against HSE06": {"on_each_member's_sign": {"agree": 4, "disagree": 0}, "on_each_pair's_order": {"agree": 0, "disagree": 0, "too_close_to_tell": 6}, "mean_difference": -0.55, "mean_absolute_difference_as_percent_of_the_mean_size": 10.7, "mean_absolute_difference_in_changes_between_members_as_percent_of_their_mean_size": null}, "HISS against HSE06": {"on_each_member's_sign": {"agree": 4, "disagree": 0}, "on_each_pair's_order": {"agree": 0, "disagree": 0, "too_close_to_tell": 6}, "mean_difference": -1.57, "mean_absolute_difference_as_percent_of_the_mean_size": 30.6, "mean_absolute_difference_in_changes_between_members_as_percent_of_their_mean_size": null}, "HSE06, relaxed against HSE06": {"on_each_member's_sign": {"agree": 4, "disagree": 0}, "on_each_pair's_order": {"agree": 0, "disagree": 0, "too_close_to_tell": 6}, "mean_difference": 0.025, "mean_absolute_difference_as_percent_of_the_mean_size": 0.5, "mean_absolute_difference_in_changes_between_members_as_percent_of_their_mean_size": null}}}, {"quantity": "the mean over sites of the barrier of the lowest hop found at charge −1 (H moves among the metals), in eV", "methods_and_checks": ["Plane-wave PAW DFT, in periodic amorphous cells of about 72 metal atoms that a learned potential quenched and r²SCAN relaxed. r²SCAN found the structures, and the hybrids are single points there. DD-PBE0 has 1/ε∞ of exact exchange, and HISS is a double range-separated hybrid. \"HSE06, relaxed\" is no single point, but has each structure converged again in HSE06. At each charge DFT relaxed starting structures about the site, and for a full shell that stayed there a learned potential proposed more. The lowest form at the site was taken, which needn't be the lowest in the cell. Where hops were searched, it then settled, step by step, into any lower minimum that it reaches with its electrons kept, either over less than 0.2 eV or, if that minimum is no hop away, by a way no higher than its lowest hop. Values are for the settled form unless they say otherwise. H was searched throughout one sphere, of radius 3.5 Å about an O, so its forms lie at different places. At +1 it's a hydroxyl. At −1 it was searched as H⁻ on metal, and separately as a hydroxyl beside two electrons that metals trap within 4.2 Å of the H, and a level takes the lower of those in each method unless it says otherwise. That second search mostly began by drawing two metals together as the O between them made way. It had no learned potential, hops or settling, so how fast its form arises is unknown, and charge 0 wasn't started from it. A hop moves an O or H by over 1.5 Å to another site, or changes what an H is bonded to. It keeps any trapped electrons at every minimum and saddle on its way, and in r²SCAN has a barrier back of at least 0.15 eV. Its barrier is r²SCAN's highest saddle over the start, with no zero-point energy or correction for images. Where it has several, those within 0.1 eV of that one were tested too, and some lower ones, as where its prefactor is large. Its rate adds the waiting time over any of them that lengthens the wait by a quarter or more in some method. An untested one may still be the slowest. A rate is along that one way, and counts no time in any minimum but the start. A hop's end may fall further. A single hop may be undone, so these aren't the activation energies of diffusion. A hop is a site's lowest of its sort in r²SCAN, even where the defect would sooner ionise. A site has no value where none of that sort was converged, and may have none where its search suggests a lower one, so those that have one needn't be typical. Nor has it one in a method in which the hop is shallow, with a filled level at its start or a counted saddle over the conduction edge or within 0.3 eV of it. Two sites of a cell that give the same values, as where they lead to one form, count once. The methods share their sites, so they can agree on a difference that is only the sites' scatter, and the margin is only about one standard error of a difference. Against the RPA at the same structures, 36 barriers of defects with H were on average 12% lower in r²SCAN, and 7 to 8% in HSE06 and DD-PBE0, while HISS's scattered by 12%. For 24 of bare vacancies, the root mean square difference was 5% in HSE06 and DD-PBE0, 10% in r²SCAN and 14% in HISS. Converged again in cells eight times as large, in r²SCAN at the lower cutoff, 61 barriers moved by 0.10 eV (root mean square; 12% of their mean), and most where the defect rearranges the film widely. Nine more had saddles whose filled level lay over r²SCAN's conduction edge or within 0.3 eV of it, and at least four of those ionised. Even with their electrons kept at the defect, the nine fell by 25% on average (17% in HSE06 at those structures), and two by over 75%. We found no measurement of single hops in a film, or of H⁻'s, so only H⁺'s long-range diffusion was tested. For H⁺ in crystalline In₂O₃, HSE06's diffusivity at 450 °C was 6 times the measured one, within our bar of 30 times, but its activation energy was 44% (0.21 eV) too high, which misses our bar of 25%. In amorphous InGaZnO₄, HSE06's diffusivity (a geometric mean of eight cells) was off from four measured ones by a factor of 12 (from the logarithms' root mean square), within the bar of 30, being about 12 times too low at 100 °C and 19 times too high at 400. Its activation energy was 54% (0.44 eV) over the slope through those four, which misses the bar of 25%, and the other methods' were 46 to 68% over. The search was widened after the first comparison, in which HSE06 had a factor of 14 and 61%. The four are from one study, by way of a later paper's figure, of films rich in H whose ratio we took to be 1:1:1, and don't lie on one line: deuterium's slope up to 200 °C is 0.89 eV, and H's from 300 °C is 1.29. In crystalline ZnO, where we set no bar as measured slopes disagree, HSE06's diffusivity at 300 °C was about 85 times two measured ones, which traps may lower. Models of films' anneals and transistors' drift that were built on like calculations have missed their tests against measurements."], "members": [{"member": "5.84 g/cm³, cooled at 10 K/ps", "note": "Over 51 of 64 sites, with a standard error of about 0.05. In r²SCAN the defect would probably ionise first at 7 of them.", "r²SCAN": 0.78, "HSE06": 0.8, "DD-PBE0": 0.81, "HISS": 0.86, "HSE06, relaxed": 0.8}, {"member": "5.53 g/cm³, cooled at 10 K/ps", "note": "Over 28 of 32 sites, with a standard error of about 0.07. In r²SCAN the defect would probably ionise first at 4 of them.", "r²SCAN": 0.83, "HSE06": 0.86, "DD-PBE0": 0.88, "HISS": 0.94, "HSE06, relaxed": 0.86}, {"member": "5.24 g/cm³, cooled at 10 K/ps", "note": "Over 28 of 32 sites, with a standard error of about 0.05. In r²SCAN the defect would probably ionise first at 3 of them.", "r²SCAN": 0.68, "HSE06": 0.69, "DD-PBE0": 0.71, "HISS": 0.74, "HSE06, relaxed": 0.69}, {"member": "4.75 g/cm³, cooled at 10 K/ps", "note": "Over 28 of 32 sites, with a standard error of about 0.06. In r²SCAN the defect would probably ionise first at 1 of them.", "r²SCAN": 0.71, "HSE06": 0.72, "DD-PBE0": 0.74, "HISS": 0.77, "HSE06, relaxed": 0.72}], "agreement": {"margin": 0.09, "all methods": {"on_each_member's_sign": {"agree": 4, "disagree": 0}, "on_each_pair's_order": {"agree": 3, "disagree": 0, "too_close_to_tell": 3}}, "HSE06 against r²SCAN": {"on_each_member's_sign": {"agree": 4, "disagree": 0}, "on_each_pair's_order": {"agree": 3, "disagree": 0, "too_close_to_tell": 3}, "mean_difference": 0.0175, "mean_absolute_difference_as_percent_of_the_mean_size": 2.3, "mean_absolute_difference_in_changes_between_members_as_percent_of_their_mean_size": null}, "DD-PBE0 against r²SCAN": {"on_each_member's_sign": {"agree": 4, "disagree": 0}, "on_each_pair's_order": {"agree": 3, "disagree": 0, "too_close_to_tell": 3}, "mean_difference": 0.035, "mean_absolute_difference_as_percent_of_the_mean_size": 4.7, "mean_absolute_difference_in_changes_between_members_as_percent_of_their_mean_size": null}, "HISS against r²SCAN": {"on_each_member's_sign": {"agree": 4, "disagree": 0}, "on_each_pair's_order": {"agree": 3, "disagree": 0, "too_close_to_tell": 3}, "mean_difference": 0.0775, "mean_absolute_difference_as_percent_of_the_mean_size": 10.3, "mean_absolute_difference_in_changes_between_members_as_percent_of_their_mean_size": null}, "HSE06, relaxed against r²SCAN": {"on_each_member's_sign": {"agree": 4, "disagree": 0}, "on_each_pair's_order": {"agree": 3, "disagree": 0, "too_close_to_tell": 3}, "mean_difference": 0.0175, "mean_absolute_difference_as_percent_of_the_mean_size": 2.3, "mean_absolute_difference_in_changes_between_members_as_percent_of_their_mean_size": null}}}, {"quantity": "the mean over sites of log10 of the rate per second of the lowest hop found at charge −1 (H moves among the metals), at 400 °C", "methods_and_checks": ["Plane-wave PAW DFT, in periodic amorphous cells of about 72 metal atoms that a learned potential quenched and r²SCAN relaxed. r²SCAN found the structures, and the hybrids are single points there. DD-PBE0 has 1/ε∞ of exact exchange, and HISS is a double range-separated hybrid. \"HSE06, relaxed\" is no single point, but has each structure converged again in HSE06. At each charge DFT relaxed starting structures about the site, and for a full shell that stayed there a learned potential proposed more. The lowest form at the site was taken, which needn't be the lowest in the cell. Where hops were searched, it then settled, step by step, into any lower minimum that it reaches with its electrons kept, either over less than 0.2 eV or, if that minimum is no hop away, by a way no higher than its lowest hop. Values are for the settled form unless they say otherwise. H was searched throughout one sphere, of radius 3.5 Å about an O, so its forms lie at different places. At +1 it's a hydroxyl. At −1 it was searched as H⁻ on metal, and separately as a hydroxyl beside two electrons that metals trap within 4.2 Å of the H, and a level takes the lower of those in each method unless it says otherwise. That second search mostly began by drawing two metals together as the O between them made way. It had no learned potential, hops or settling, so how fast its form arises is unknown, and charge 0 wasn't started from it. A hop moves an O or H by over 1.5 Å to another site, or changes what an H is bonded to. It keeps any trapped electrons at every minimum and saddle on its way, and in r²SCAN has a barrier back of at least 0.15 eV. Its barrier is r²SCAN's highest saddle over the start, with no zero-point energy or correction for images. Where it has several, those within 0.1 eV of that one were tested too, and some lower ones, as where its prefactor is large. Its rate adds the waiting time over any of them that lengthens the wait by a quarter or more in some method. An untested one may still be the slowest. A rate is along that one way, and counts no time in any minimum but the start. A hop's end may fall further. A single hop may be undone, so these aren't the activation energies of diffusion. A hop is a site's lowest of its sort in r²SCAN, even where the defect would sooner ionise. A site has no value where none of that sort was converged, and may have none where its search suggests a lower one, so those that have one needn't be typical. Nor has it one in a method in which the hop is shallow, with a filled level at its start or a counted saddle over the conduction edge or within 0.3 eV of it. Rates are from harmonic transition-state theory with quantum modes and no thermal expansion, times Skodje and Truhlar's tunnelling factor for a parabolic barrier. A prefactor is one saddle's rate divided by exp(−barrier/kT), so it includes the zero-point energy, which the barrier leaves out. Every method's rate has r²SCAN's prefactor, in which any other mode within 15 cm⁻¹ of zero counts as 15. Two sites of a cell that give the same values, as where they lead to one form, count once. The methods share their sites, so they can agree on a difference that is only the sites' scatter, and the margin is only about one standard error of a difference. Against the RPA at the same structures, 36 barriers of defects with H were on average 12% lower in r²SCAN, and 7 to 8% in HSE06 and DD-PBE0, while HISS's scattered by 12%. For 24 of bare vacancies, the root mean square difference was 5% in HSE06 and DD-PBE0, 10% in r²SCAN and 14% in HISS. Converged again in cells eight times as large, in r²SCAN at the lower cutoff, 61 barriers moved by 0.10 eV (root mean square; 12% of their mean), and most where the defect rearranges the film widely. Nine more had saddles whose filled level lay over r²SCAN's conduction edge or within 0.3 eV of it, and at least four of those ionised. Even with their electrons kept at the defect, the nine fell by 25% on average (17% in HSE06 at those structures), and two by over 75%. We found no measurement of single hops in a film, or of H⁻'s, so only H⁺'s long-range diffusion was tested. For H⁺ in crystalline In₂O₃, HSE06's diffusivity at 450 °C was 6 times the measured one, within our bar of 30 times, but its activation energy was 44% (0.21 eV) too high, which misses our bar of 25%. In amorphous InGaZnO₄, HSE06's diffusivity (a geometric mean of eight cells) was off from four measured ones by a factor of 12 (from the logarithms' root mean square), within the bar of 30, being about 12 times too low at 100 °C and 19 times too high at 400. Its activation energy was 54% (0.44 eV) over the slope through those four, which misses the bar of 25%, and the other methods' were 46 to 68% over. The search was widened after the first comparison, in which HSE06 had a factor of 14 and 61%. The four are from one study, by way of a later paper's figure, of films rich in H whose ratio we took to be 1:1:1, and don't lie on one line: deuterium's slope up to 200 °C is 0.89 eV, and H's from 300 °C is 1.29. In crystalline ZnO, where we set no bar as measured slopes disagree, HSE06's diffusivity at 300 °C was about 85 times two measured ones, which traps may lower. Models of films' anneals and transistors' drift that were built on like calculations have missed their tests against measurements."], "members": [{"member": "5.84 g/cm³, cooled at 10 K/ps", "note": "Over 51 of 64 sites, with a standard error of about 0.33. In r²SCAN the defect would probably ionise first at 7 of them.", "r²SCAN": 7.4, "HSE06": 7.2, "DD-PBE0": 7.2, "HISS": 6.7, "HSE06, relaxed": 7.2}, {"member": "5.53 g/cm³, cooled at 10 K/ps", "note": "Over 28 of 32 sites, with a standard error of about 0.46. In r²SCAN the defect would probably ionise first at 4 of them.", "r²SCAN": 6.9, "HSE06": 6.7, "DD-PBE0": 6.6, "HISS": 6.0, "HSE06, relaxed": 6.7}, {"member": "5.24 g/cm³, cooled at 10 K/ps", "note": "Over 28 of 32 sites, with a standard error of about 0.36. In r²SCAN the defect would probably ionise first at 3 of them.", "r²SCAN": 8.0, "HSE06": 7.9, "DD-PBE0": 7.8, "HISS": 7.4, "HSE06, relaxed": 7.9}, {"member": "4.75 g/cm³, cooled at 10 K/ps", "note": "Over 28 of 32 sites, with a standard error of about 0.45. In r²SCAN the defect would probably ionise first at 1 of them.", "r²SCAN": 7.6, "HSE06": 7.5, "DD-PBE0": 7.4, "HISS": 7.0, "HSE06, relaxed": 7.5}], "agreement": {"margin": 0.66, "all methods": {"on_each_member's_sign": {"agree": 4, "disagree": 0}, "on_each_pair's_order": {"agree": 2, "disagree": 0, "too_close_to_tell": 4}}, "HSE06 against r²SCAN": {"on_each_member's_sign": {"agree": 4, "disagree": 0}, "on_each_pair's_order": {"agree": 2, "disagree": 0, "too_close_to_tell": 4}, "mean_difference": -0.15, "mean_absolute_difference_as_percent_of_the_mean_size": 2.0, "mean_absolute_difference_in_changes_between_members_as_percent_of_their_mean_size": null}, "DD-PBE0 against r²SCAN": {"on_each_member's_sign": {"agree": 4, "disagree": 0}, "on_each_pair's_order": {"agree": 2, "disagree": 0, "too_close_to_tell": 4}, "mean_difference": -0.225, "mean_absolute_difference_as_percent_of_the_mean_size": 3.0, "mean_absolute_difference_in_changes_between_members_as_percent_of_their_mean_size": null}, "HISS against r²SCAN": {"on_each_member's_sign": {"agree": 4, "disagree": 0}, "on_each_pair's_order": {"agree": 2, "disagree": 0, "too_close_to_tell": 4}, "mean_difference": -0.7, "mean_absolute_difference_as_percent_of_the_mean_size": 9.4, "mean_absolute_difference_in_changes_between_members_as_percent_of_their_mean_size": null}, "HSE06, relaxed against r²SCAN": {"on_each_member's_sign": {"agree": 4, "disagree": 0}, "on_each_pair's_order": {"agree": 2, "disagree": 0, "too_close_to_tell": 4}, "mean_difference": -0.15, "mean_absolute_difference_as_percent_of_the_mean_size": 2.0, "mean_absolute_difference_in_changes_between_members_as_percent_of_their_mean_size": null}}}]}